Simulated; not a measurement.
{"material": "Se in Ti at 900 K", "family": "solutes at the grain boundaries of liners, plugs and other chip metals", "design": {"metal": "Ti", "solute": "Se", "kelvin": 900}, "subject": "A solute's segregation to high-angle grain boundaries of a metal", "method": "The DFT code: r²SCAN with PAW at 420 eV and Gaussian smearing of 0.2 eV, extrapolated to none, with spin where the host is Co, and a starting spin on solutes that may keep one. One solute lies in a crystal of 96 to 128 atoms, or at one of three high-angle boundaries in a periodic bicrystal of 80 to 112. The learned potential PET-OMat (or PET-MAD, for Ti, and for O and F in Co, Mo and W) picks up to four sites at each, and DFT relaxes them. The boundaries' widths, the harmonic vibrations and the thermal expansion come from such a potential. White and Coghlan's isotherm combines the sites. Each energy is corrected, from DFT's stress, for the strain that the cell would release if the grain could swell or the boundary widen. The boundary's stiffness is the potential's.", "check_against_measurements": {"summary": "No usable free energy of one solute was found measured in any of these metals, so the checks are on others. On fourteen pairs in Cu, Ni, Al, Pt and Nb, the change between two solutes was 0.28 eV off, against 0.46 for predicting no change, and on ten in Fe it was 0.55 against 0.35, mostly since P and S were 1.1 and 0.7 eV too strong, with nearly every large change in the right direction. The measured values were about 0.6 of ours, so the error grows with the strength. Four pairs in hcp metals were checked, which is too few for a verdict. Ca and Y in Mg (−0.37 and −0.25 eV) were near the −0.32 and −0.27 that we derived from single boundaries' profiles (Mouhib 2024, whose own value from the peak is about −0.16, and Robson 2016). Co and Cr in Zr were too strong by 1.2 and 0.5 eV, against tracer diffusion's −0.07 and 0 (Corvalán Moya 2007), and the cause is unchecked. In an as-grown Ru film, which needn't be at equilibrium, one impurity that segregates in our calculation wasn't enriched at the boundaries (Wang and co-workers). Nothing checks the deepest site or the added volume, and the clean boundaries' energies, which the reports print, failed a check against hot metals, by threefold in W and Mo.", "properties": {"free energy of segregation to the boundaries": {"bar": "unchecked", "least_change_taken_as_resolved": "0.7 eV"}}, "failed": {"a clean boundary's energy": "an error in a change of 0.60 in the logarithm, against a bar of 0.30 and 0.50 for predicting no change"}}, "limits": "Three ordered boundaries stand for a polycrystal's. The sites fill independently, so solutes neither attract nor repel one another, beyond their own images 5 to 10 Å away. Whether the solute would dissolve or precipitate isn't tested. A site is set aside if the boundary rebuilds around it and stays so without the solute. In the small cell one grain can slide about 1 Å towards a solute. Such sites are kept, and their number is rough. A solute with no preference comes out near −0.05 eV, since the sites that are counted can make several monolayers. The boundaries in Ti, hcp Co and Au include twins or other boundaries of low energy, since some that are more general rebuild in the potential. r²SCAN in the DFT code gives hcp Co a fault of −75 mJ/m², against a measured 27 (Korner 1983), and magnetises Pd, which is held nonmagnetic here. The causes are unchecked. A solute with spin starts from one state in each cell, and no lower one is sought. In test cells of non-magnetic metals, of which only Cu's had a grain boundary, other starts lowered none by more than 0.13 eV, except Co in Au (0.7 eV). At the twist boundaries of Ti and hcp Co, the k-mesh lacks some of the cell's symmetry along its long axis, which the DFT code may warn of. The effect wasn't measured.", "values": [{"property": "volume that one dissolved atom adds", "value": -4.565, "unit": "Å³"}, {"property": "free energy of segregation to the boundaries", "value": -0.635, "unit": "eV"}, {"property": "segregation energy at the deepest site that was calculated", "value": -0.81, "unit": "eV"}], "free_energy_of_segregation_eV_by_kelvin": {"400": -0.578, "500": -0.588, "600": -0.599, "700": -0.61, "800": -0.622, "900": -0.635}, "report": "Ti is hcp here, with a = 2.935 Å, c = 4.637 Å and a bulk modulus of 118 GPa.\nIn the grain, Se (in place of one Ti, 12 neighbours at 2.86–2.91 Å and the next at 4.17) changes the volume by -4.56 Å³, or -26% of one Ti atom's. The learned potential PET-MAD relaxed that cell, and r²SCAN relaxed it further.\nThe energy to move one Se from the grain to each site, without vibrations, so that a negative one attracts it. The learned potential PET-MAD picked and first relaxed these sites, and r²SCAN in the DFT code relaxed them further wherever its forces asked for that. A site's number names a place in that clean boundary, and is the same for every solute in this metal. Its count can take in other sites that are nearly alike.\n  Σ13(31-40) tilt, clean 0.84 J/m² at 0 K:\n    -0.81 eV, counted as 2.0 sites/nm² (in place of one Ti, 0.5 Å from site 8, 10 neighbours at 2.48–2.95 Å and the next at 3.82)\n    -0.80 eV, counted as 2.0 sites/nm² (in place of one Ti, 0.6 Å from site 7, 10 neighbours at 2.49–2.94 Å and the next at 3.70)\n    -0.53 eV, counted as 2.0 sites/nm² (interstitial, 8 neighbours at 2.45–2.63 Å and the next at 3.47)\n    -0.51 eV, counted as 2.0 sites/nm² (in place of one Ti, 0.6 Å from site 3, 10 neighbours at 2.47–3.21 Å and the next at 3.76)\n  (10-11) twin, clean 0.12 J/m² at 0 K:\n    -0.58 eV, counted as 6.4 sites/nm² (in place of one Ti, 0.0 Å from site 2, with like sites only 2.94 Å apart, 11 neighbours at 2.65–3.36 Å and the next at 4.00)\n    -0.55 eV, counted as 6.4 sites/nm² (in place of one Ti, 0.5 Å from site 3, with like sites only 2.87 Å apart, 10 neighbours at 2.54–3.28 Å and the next at 3.77)\n    -0.51 eV, counted as 6.4 sites/nm² (in place of one Ti, 0.4 Å from site 4, with like sites only 2.94 Å apart, 9 neighbours at 2.55–2.84 Å and the next at 3.28)\n    Sites set aside, since the metal stayed rebuilt in the potential once the solute was gone: 1.\n  Σ7(0001) twist, clean 0.39 J/m² at 0 K:\n    -0.43 eV, counted as 23.0 sites/nm² (in place of one Ti, 0.2 Å from site 3, with like sites only 2.95 Å apart, 12 neighbours at 2.73–2.97 Å and the next at 4.11)\n    -0.43 eV, counted as 3.8 sites/nm² (in place of one Ti, 0.3 Å from site 1, with like sites only 2.60 Å apart, 10 neighbours at 2.45–2.95 Å and the next at 3.98), with an unstable mode in the potential\n    -0.17 eV, counted as 11.5 sites/nm² (in place of one Ti, 0.1 Å from site 6, with like sites only 2.92 Å apart, 12 neighbours at 2.73–3.03 Å and the next at 4.15)\n    +0.03 eV, counted as 3.8 sites/nm² (interstitial, 7 neighbours at 2.46–2.71 Å and the next at 3.10)\nTo the three boundaries together, at 900 K and a quarter of a monolayer, the free energy of segregation is -0.63 eV. It would be -0.56 without the vibrations and thermal expansion, which are the learned potential's, on the structures that it relaxed.\nThe isotherm gives every solute a lone atom's energy, even on neighbouring sites. If only every second one could fill where like sites are marked as close, and no site but those listed, the free energy would be -0.60 eV.", "cells": [{"cell": "clean grain", "k_mesh": [5, 5, 4], "energy_eV": -240419.26746947475, "stress_GPa": [[-0.0823, -0.0, 0.0], [-0.0, -0.0823, 0.0], [0.0, 0.0, -0.0944]], "total_site_moment_bohr_magnetons": 0.0, "start_made_by": "the ideal lattice", "start_angstrom": {"symbols": ["Ti", "Ti", "Ti", "Ti", "Ti", "Ti", "Ti", "Ti", "Ti", "Ti", "Ti", "Ti", "Ti", "Ti", "Ti", "Ti", "Ti", "Ti", "Ti", "Ti", "Ti", "Ti", "Ti", "Ti", "Ti", "Ti", "Ti", "Ti", "Ti", "Ti", "Ti", "Ti", "Ti", "Ti", "Ti", "Ti", "Ti", "Ti", "Ti", "Ti", "Ti", "Ti", "Ti", "Ti", "Ti", "Ti", "Ti", "Ti", "Ti", "Ti", "Ti", "Ti", "Ti", "Ti", "Ti", "Ti", "Ti", "Ti", "Ti", "Ti", "Ti", "Ti", "Ti", "Ti", "Ti", "Ti", "Ti", "Ti", "Ti", "Ti", "Ti", "Ti", "Ti", "Ti", "Ti", "Ti", "Ti", "Ti", "Ti", "Ti", "Ti", "Ti", "Ti", "Ti", "Ti", "Ti", "Ti", "Ti", "Ti", "Ti", "Ti", "Ti", "Ti", "Ti", "Ti", "Ti"], "cell": [[11.7404, 0.0, 0.0], [-5.8702, 10.167485, 0.0], [0.0, 0.0, 13.9107]], "positions": [[0.0, 0.0, 0.0], [0.0, 1.694581, 2.31845], [0.0, 0.0, 4.6369], [0.0, 1.694581, 6.95535], [0.0, 0.0, 9.2738], [0.0, 1.694581, 11.59225], [-1.46755, 2.541871, 0.0], [-1.46755, 4.236452, 2.31845], [-1.46755, 2.541871, 4.6369], [-1.46755, 4.236452, 6.95535], [-1.46755, 2.541871, 9.2738], [-1.46755, 4.236452, 11.59225], [-2.9351, 5.083742, 0.0], [-2.9351, 6.778323, 2.31845], [-2.9351, 5.083742, 4.6369], [-2.9351, 6.778323, 6.95535], [-2.9351, 5.083742, 9.2738], [-2.9351, 6.778323, 11.59225], [-4.40265, 7.625613, 0.0], [-4.40265, 9.320194, 2.31845], [-4.40265, 7.625613, 4.6369], [-4.40265, 9.320194, 6.95535], [-4.40265, 7.625613, 9.2738], [-4.40265, 9.320194, 11.59225], [2.9351, 0.0, 0.0], [2.9351, 1.694581, 2.31845], [2.9351, 0.0, 4.6369], [2.9351, 1.694581, 6.95535], [2.9351, 0.0, 9.2738], [2.9351, 1.694581, 11.59225], [1.46755, 2.541871, 0.0], [1.46755, 4.236452, 2.31845], [1.46755, 2.541871, 4.6369], [1.46755, 4.236452, 6.95535], [1.46755, 2.541871, 9.2738], [1.46755, 4.236452, 11.59225], [0.0, 5.083742, 0.0], [0.0, 6.778323, 2.31845], [0.0, 5.083742, 4.6369], [0.0, 6.778323, 6.95535], [0.0, 5.083742, 9.2738], [0.0, 6.778323, 11.59225], [-1.46755, 7.625613, 0.0], [-1.46755, 9.320194, 2.31845], [-1.46755, 7.625613, 4.6369], [-1.46755, 9.320194, 6.95535], [-1.46755, 7.625613, 9.2738], [-1.46755, 9.320194, 11.59225], [5.8702, 0.0, 0.0], [5.8702, 1.694581, 2.31845], [5.8702, 0.0, 4.6369], [5.8702, 1.694581, 6.95535], [5.8702, 0.0, 9.2738], [5.8702, 1.694581, 11.59225], [4.40265, 2.541871, 0.0], [4.40265, 4.236452, 2.31845], [4.40265, 2.541871, 4.6369], [4.40265, 4.236452, 6.95535], [4.40265, 2.541871, 9.2738], [4.40265, 4.236452, 11.59225], [2.9351, 5.083742, 0.0], [2.9351, 6.778323, 2.31845], [2.9351, 5.083742, 4.6369], [2.9351, 6.778323, 6.95535], [2.9351, 5.083742, 9.2738], [2.9351, 6.778323, 11.59225], [1.46755, 7.625613, 0.0], [1.46755, 9.320194, 2.31845], [1.46755, 7.625613, 4.6369], [1.46755, 9.320194, 6.95535], [1.46755, 7.625613, 9.2738], [1.46755, 9.320194, 11.59225], [8.8053, 0.0, 0.0], [8.8053, 1.694581, 2.31845], [8.8053, 0.0, 4.6369], [8.8053, 1.694581, 6.95535], [8.8053, 0.0, 9.2738], [8.8053, 1.694581, 11.59225], [7.33775, 2.541871, 0.0], [7.33775, 4.236452, 2.31845], [7.33775, 2.541871, 4.6369], [7.33775, 4.236452, 6.95535], [7.33775, 2.541871, 9.2738], [7.33775, 4.236452, 11.59225], [5.8702, 5.083742, 0.0], [5.8702, 6.778323, 2.31845], [5.8702, 5.083742, 4.6369], [5.8702, 6.778323, 6.95535], [5.8702, 5.083742, 9.2738], [5.8702, 6.778323, 11.59225], [4.40265, 7.625613, 0.0], [4.40265, 9.320194, 2.31845], [4.40265, 7.625613, 4.6369], [4.40265, 9.320194, 6.95535], [4.40265, 7.625613, 9.2738], [4.40265, 9.320194, 11.59225]]}, "relaxed_by_dft_angstrom": {"symbols": ["Ti", "Ti", "Ti", "Ti", "Ti", "Ti", "Ti", "Ti", "Ti", "Ti", "Ti", "Ti", "Ti", "Ti", "Ti", "Ti", "Ti", "Ti", "Ti", "Ti", "Ti", "Ti", "Ti", "Ti", "Ti", "Ti", "Ti", "Ti", "Ti", "Ti", "Ti", "Ti", "Ti", "Ti", "Ti", "Ti", "Ti", "Ti", "Ti", "Ti", "Ti", "Ti", "Ti", "Ti", "Ti", "Ti", "Ti", "Ti", "Ti", "Ti", "Ti", "Ti", "Ti", "Ti", "Ti", "Ti", "Ti", "Ti", "Ti", "Ti", "Ti", "Ti", "Ti", "Ti", "Ti", "Ti", "Ti", "Ti", "Ti", "Ti", "Ti", "Ti", "Ti", "Ti", "Ti", "Ti", "Ti", "Ti", "Ti", "Ti", "Ti", "Ti", "Ti", "Ti", "Ti", "Ti", "Ti", "Ti", "Ti", "Ti", "Ti", "Ti", "Ti", "Ti", "Ti", "Ti"], "cell": [[11.7404, 0.0, 0.0], [-5.8702, 10.167485, 0.0], [0.0, 0.0, 13.9107]], "positions": [[-0.0, -0.0, -0.0], [0.0, 1.694581, 2.31845], [-0.0, -0.0, 4.6369], [0.0, 1.694581, 6.95535], [-0.0, -0.0, 9.2738], [0.0, 1.694581, 11.59225], [-1.46755, 2.541871, -0.0], [-1.46755, 4.236452, 2.31845], [-1.46755, 2.541871, 4.6369], [-1.46755, 4.236452, 6.95535], [-1.46755, 2.541871, 9.2738], [-1.46755, 4.236452, 11.59225], [-2.9351, 5.083742, -0.0], [-2.9351, 6.778323, 2.31845], [-2.9351, 5.083742, 4.6369], [-2.9351, 6.778323, 6.95535], [-2.9351, 5.083742, 9.2738], [-2.9351, 6.778323, 11.59225], [-4.40265, 7.625613, -0.0], [-4.40265, 9.320194, 2.31845], [-4.40265, 7.625613, 4.6369], [-4.40265, 9.320194, 6.95535], [-4.40265, 7.625613, 9.2738], [-4.40265, 9.320194, 11.59225], [2.9351, -0.0, -0.0], [2.9351, 1.694581, 2.31845], [2.9351, -0.0, 4.6369], [2.9351, 1.694581, 6.95535], [2.9351, -0.0, 9.2738], [2.9351, 1.694581, 11.59225], [1.46755, 2.541871, -0.0], [1.46755, 4.236452, 2.31845], [1.46755, 2.541871, 4.6369], [1.46755, 4.236452, 6.95535], [1.46755, 2.541871, 9.2738], [1.46755, 4.236452, 11.59225], [-0.0, 5.083742, -0.0], [-0.0, 6.778323, 2.31845], [-0.0, 5.083742, 4.6369], [-0.0, 6.778323, 6.95535], [-0.0, 5.083742, 9.2738], [-0.0, 6.778323, 11.59225], [-1.46755, 7.625613, -0.0], [-1.46755, 9.320194, 2.31845], [-1.46755, 7.625613, 4.6369], [-1.46755, 9.320194, 6.95535], [-1.46755, 7.625613, 9.2738], [-1.46755, 9.320194, 11.59225], [5.8702, -0.0, -0.0], [5.8702, 1.694581, 2.31845], [5.8702, -0.0, 4.6369], [5.8702, 1.694581, 6.95535], [5.8702, -0.0, 9.2738], [5.8702, 1.694581, 11.59225], [4.40265, 2.541871, -0.0], [4.40265, 4.236452, 2.31845], [4.40265, 2.541871, 4.6369], [4.40265, 4.236452, 6.95535], [4.40265, 2.541871, 9.2738], [4.40265, 4.236452, 11.59225], [2.9351, 5.083742, -0.0], [2.9351, 6.778323, 2.31845], [2.9351, 5.083742, 4.6369], [2.9351, 6.778323, 6.95535], [2.9351, 5.083742, 9.2738], [2.9351, 6.778323, 11.59225], [1.46755, 7.625613, -0.0], [1.46755, 9.320194, 2.31845], [1.46755, 7.625613, 4.6369], [1.46755, 9.320194, 6.95535], [1.46755, 7.625613, 9.2738], [1.46755, 9.320194, 11.59225], [8.8053, -0.0, -0.0], [8.8053, 1.694581, 2.31845], [8.8053, -0.0, 4.6369], [8.8053, 1.694581, 6.95535], [8.8053, -0.0, 9.2738], [8.8053, 1.694581, 11.59225], [7.33775, 2.541871, -0.0], [7.33775, 4.236452, 2.31845], [7.33775, 2.541871, 4.6369], [7.33775, 4.236452, 6.95535], [7.33775, 2.541871, 9.2738], [7.33775, 4.236452, 11.59225], [5.8702, 5.083742, -0.0], [5.8702, 6.778323, 2.31845], [5.8702, 5.083742, 4.6369], [5.8702, 6.778323, 6.95535], [5.8702, 5.083742, 9.2738], [5.8702, 6.778323, 11.59225], [4.40265, 7.625613, -0.0], [4.40265, 9.320194, 2.31845], [4.40265, 7.625613, 4.6369], [4.40265, 9.320194, 6.95535], [4.40265, 7.625613, 9.2738], [4.40265, 9.320194, 11.59225]]}}, {"cell": "grain with one Se", "site": "in place of one Ti, 12 neighbours at 2.86–2.91 Å and the next at 4.17", "energy_from_the_grain_eV": 0.0, "k_mesh": [5, 5, 4], "energy_eV": -243394.2140282487, "stress_GPa": [[0.2817, 0.0, -0.0], [0.0, 0.2817, -0.0], [-0.0, -0.0, 0.1466]], "total_site_moment_bohr_magnetons": 0.0, "start_made_by": "relaxation in the learned potential PET-MAD", "start_angstrom": {"symbols": ["Se", "Ti", "Ti", "Ti", "Ti", "Ti", "Ti", "Ti", "Ti", "Ti", "Ti", "Ti", "Ti", "Ti", "Ti", "Ti", "Ti", "Ti", "Ti", "Ti", "Ti", "Ti", "Ti", "Ti", "Ti", "Ti", "Ti", "Ti", "Ti", "Ti", "Ti", "Ti", "Ti", "Ti", "Ti", "Ti", "Ti", "Ti", "Ti", "Ti", "Ti", "Ti", "Ti", "Ti", "Ti", "Ti", "Ti", "Ti", "Ti", "Ti", "Ti", "Ti", "Ti", "Ti", "Ti", "Ti", "Ti", "Ti", "Ti", "Ti", "Ti", "Ti", "Ti", "Ti", "Ti", "Ti", "Ti", "Ti", "Ti", "Ti", "Ti", "Ti", "Ti", "Ti", "Ti", "Ti", "Ti", "Ti", "Ti", "Ti", "Ti", "Ti", "Ti", "Ti", "Ti", "Ti", "Ti", "Ti", "Ti", "Ti", "Ti", "Ti", "Ti", "Ti", "Ti", "Ti"], "cell": [[11.7404, 0.0, 0.0], [-5.8702, 10.167485, 0.0], [0.0, 0.0, 13.9107]], "positions": [[0.000944, 0.003896, 0.004883], [0.000944, 1.667799, 2.290291], [0.000944, 0.003896, 4.59718], [0.000944, 1.691709, 6.960233], [0.000944, 0.003896, 9.323287], [0.000944, 1.667799, 11.630175], [-1.484127, 2.504167, 0.004883], [-1.462781, 4.224415, 2.315632], [-1.454868, 2.544965, 4.636268], [-1.465179, 4.241052, 6.960233], [-1.454868, 2.544965, 9.284199], [-1.462781, 4.224415, 11.604834], [-2.929863, 5.090117, 0.004883], [-2.946042, 6.793498, 2.315632], [-2.936306, 5.086397, 4.633291], [-2.932833, 6.783103, 6.960233], [-2.936306, 5.086397, 9.287175], [-2.946042, 6.793498, 11.604834], [-4.446493, 7.635137, 0.004883], [-4.428273, 9.339429, 2.290291], [-4.396531, 7.640077, 4.636268], [-4.407567, 9.327474, 6.960233], [-4.396531, 7.640077, 9.284199], [-4.428273, 9.339429, 11.630175], [2.908778, 0.03987, 0.004883], [2.963452, 1.714301, 2.355839], [2.92948, -0.005869, 4.636268], [2.932743, 1.696571, 6.960233], [2.92948, -0.005869, 9.284199], [2.963452, 1.714301, 11.564627], [1.486015, 2.504167, 0.004883], [1.464669, 4.224415, 2.315632], [1.456756, 2.544965, 4.636268], [1.467067, 4.241052, 6.960233], [1.456756, 2.544965, 9.284199], [1.464669, 4.224415, 11.604834], [0.000944, 5.059296, 0.004883], [0.000944, 6.782219, 2.301147], [0.000944, 5.093351, 4.634723], [0.000944, 6.782219, 6.960233], [0.000944, 5.093351, 9.285743], [0.000944, 6.782219, 11.619319], [-1.491151, 7.643681, 0.004883], [-1.482317, 9.328744, 2.315632], [-1.461658, 7.626653, 4.634723], [-1.46671, 9.322503, 6.960233], [-1.461658, 7.626653, 9.285743], [-1.482317, 9.328744, 11.604834], [5.871144, -0.001061, 0.004883], [5.871144, 1.700814, 2.318527], [5.871144, 0.006379, 4.633291], [5.871144, 1.694478, 6.960233], [5.871144, 0.006379, 9.287175], [5.871144, 1.700814, 11.601939], [4.387365, 2.536397, 0.004883], [4.405618, 4.239179, 2.318527], [4.407343, 2.547932, 4.651374], [4.400131, 4.242348, 6.960233], [4.407343, 2.547932, 9.269092], [4.405618, 4.239179, 11.601939], [2.931751, 5.090117, 0.004883], [2.94793, 6.793498, 2.315632], [2.938194, 5.086397, 4.633291], [2.934721, 6.783103, 6.960233], [2.938194, 5.086397, 9.287175], [2.94793, 6.793498, 11.604834], [1.49304, 7.643681, 0.004883], [1.484205, 9.328744, 2.315632], [1.463547, 7.626653, 4.634723], [1.468598, 9.322503, 6.960233], [1.463547, 7.626653, 9.285743], [1.484205, 9.328744, 11.604834], [8.833511, 0.03987, 0.004883], [8.778836, 1.714301, 2.355839], [8.812808, -0.005869, 4.636268], [8.809546, 1.696571, 6.960233], [8.812808, -0.005869, 9.284199], [8.778836, 1.714301, 11.564627], [7.354923, 2.536397, 0.004883], [7.33667, 4.239179, 2.318527], [7.334945, 2.547932, 4.651374], [7.342157, 4.242348, 6.960233], [7.334945, 2.547932, 9.269092], [7.33667, 4.239179, 11.601939], [5.871144, 5.106378, 0.004883], [5.871144, 6.750571, 2.355839], [5.871144, 5.083309, 4.651374], [5.871144, 6.786032, 6.960233], [5.871144, 5.083309, 9.269092], [5.871144, 6.750571, 11.564627], [4.448381, 7.635137, 0.004883], [4.430162, 9.339429, 2.290291], [4.39842, 7.640077, 4.636268], [4.409455, 9.327474, 6.960233], [4.39842, 7.640077, 9.284199], [4.430162, 9.339429, 11.630175]]}, "relaxed_by_dft_angstrom": {"symbols": ["Se", "Ti", "Ti", "Ti", "Ti", "Ti", "Ti", "Ti", "Ti", "Ti", "Ti", "Ti", "Ti", "Ti", "Ti", "Ti", "Ti", "Ti", "Ti", "Ti", "Ti", "Ti", "Ti", "Ti", "Ti", "Ti", "Ti", "Ti", "Ti", "Ti", "Ti", "Ti", "Ti", "Ti", "Ti", "Ti", "Ti", "Ti", "Ti", "Ti", "Ti", "Ti", "Ti", "Ti", "Ti", "Ti", "Ti", "Ti", "Ti", "Ti", "Ti", "Ti", "Ti", "Ti", "Ti", "Ti", "Ti", "Ti", "Ti", "Ti", "Ti", "Ti", "Ti", "Ti", "Ti", "Ti", "Ti", "Ti", "Ti", "Ti", "Ti", "Ti", "Ti", "Ti", "Ti", "Ti", "Ti", "Ti", "Ti", "Ti", "Ti", "Ti", "Ti", "Ti", "Ti", "Ti", "Ti", "Ti", "Ti", "Ti", "Ti", "Ti", "Ti", "Ti", "Ti", "Ti"], "cell": [[11.7404, 0.0, 0.0], [-5.8702, 10.167485, 0.0], [0.0, 0.0, 13.9107]], "positions": [[0.000944, 0.003896, 0.004883], [0.000944, 1.675437, 2.321448], [0.000944, 0.003896, 4.623693], [0.000944, 1.699106, 6.960233], [0.000944, 0.003896, 9.296773], [0.000944, 1.675437, 11.599018], [-1.484118, 2.503028, 0.004883], [-1.463328, 4.21938, 2.315442], [-1.453112, 2.545159, 4.631771], [-1.470506, 4.243107, 6.960233], [-1.453112, 2.545159, 9.288695], [-1.463328, 4.21938, 11.605024], [-2.932593, 5.088541, 0.004883], [-2.950676, 6.795542, 2.315442], [-2.93576, 5.086712, 4.631759], [-2.933717, 6.777462, 6.960233], [-2.93576, 5.086712, 9.288707], [-2.950676, 6.795542, 11.605024], [-4.447475, 7.635714, 0.004883], [-4.421659, 9.33561, 2.321448], [-4.395486, 7.641499, 4.631771], [-4.401161, 9.323776, 6.960233], [-4.395486, 7.641499, 9.288695], [-4.421659, 9.33561, 11.599018], [2.907787, 0.040431, 0.004883], [2.98064, 1.724224, 2.355029], [2.928771, -0.007486, 4.631771], [2.921528, 1.690096, 6.960233], [2.928771, -0.007486, 9.288695], [2.98064, 1.724224, 11.565437], [1.486006, 2.503028, 0.004883], [1.465216, 4.21938, 2.315442], [1.455001, 2.545159, 4.631771], [1.472394, 4.243107, 6.960233], [1.455001, 2.545159, 9.288695], [1.465216, 4.21938, 11.605024], [0.000944, 5.067694, 0.004883], [0.000944, 6.782219, 2.302769], [0.000944, 5.095138, 4.636816], [0.000944, 6.782219, 6.960233], [0.000944, 5.095138, 9.283651], [0.000944, 6.782219, 11.617697], [-1.483878, 7.639482, 0.004883], [-1.486404, 9.331736, 2.315442], [-1.460111, 7.62576, 4.636816], [-1.462266, 9.326089, 6.960233], [-1.460111, 7.62576, 9.283651], [-1.486404, 9.331736, 11.605024], [5.871144, 0.002091, 0.004883], [5.871144, 1.714457, 2.326354], [5.871144, 0.005748, 4.631759], [5.871144, 1.689572, 6.960233], [5.871144, 0.005748, 9.288707], [5.871144, 1.714457, 11.594112], [4.404205, 2.54612, 0.004883], [4.417433, 4.232358, 2.326354], [4.410142, 2.549548, 4.656203], [4.395883, 4.2448, 6.960233], [4.410142, 2.549548, 9.264263], [4.417433, 4.232358, 11.594112], [2.934481, 5.088541, 0.004883], [2.952564, 6.795542, 2.315442], [2.937648, 5.086712, 4.631759], [2.935605, 6.777462, 6.960233], [2.937648, 5.086712, 9.288707], [2.952564, 6.795542, 11.605024], [1.485766, 7.639482, 0.004883], [1.488292, 9.331736, 2.315442], [1.461999, 7.62576, 4.636816], [1.464155, 9.326089, 6.960233], [1.461999, 7.62576, 9.283651], [1.488292, 9.331736, 11.605024], [8.834501, 0.040431, 0.004883], [8.761649, 1.724224, 2.355029], [8.813518, -0.007486, 4.631771], [8.820761, 1.690096, 6.960233], [8.813518, -0.007486, 9.288695], [8.761649, 1.724224, 11.565437], [7.338084, 2.54612, 0.004883], [7.324855, 4.232358, 2.326354], [7.332146, 2.549548, 4.656203], [7.346406, 4.2448, 6.960233], [7.332146, 2.549548, 9.264263], [7.324855, 4.232358, 11.594112], [5.871144, 5.086933, 0.004883], [5.871144, 6.730725, 2.355029], [5.871144, 5.080078, 4.656203], [5.871144, 6.798981, 6.960233], [5.871144, 5.080078, 9.264263], [5.871144, 6.730725, 11.565437], [4.449363, 7.635714, 0.004883], [4.423547, 9.33561, 2.321448], [4.397374, 7.641499, 4.631771], [4.403049, 9.323776, 6.960233], [4.397374, 7.641499, 9.288695], [4.423547, 9.33561, 11.599018]]}}, {"cell": "clean Σ13(31-40) tilt boundary", "k_mesh": [4, 3, 2], "energy_eV": -280478.9120762817, "stress_GPa": [[-3.136, -0.0759, -0.1435], [-0.0759, -0.3206, -0.0244], [-0.1435, -0.0244, -0.8672]], "total_site_moment_bohr_magnetons": 0.0, "start_made_by": "relaxation in the learned potential PET-MAD", "start_angstrom": {"symbols": ["Ti", "Ti", "Ti", "Ti", "Ti", "Ti", "Ti", "Ti", "Ti", "Ti", "Ti", "Ti", "Ti", "Ti", "Ti", "Ti", "Ti", "Ti", "Ti", "Ti", "Ti", "Ti", "Ti", "Ti", "Ti", "Ti", "Ti", "Ti", "Ti", "Ti", "Ti", "Ti", "Ti", "Ti", "Ti", "Ti", "Ti", "Ti", "Ti", "Ti", "Ti", "Ti", "Ti", "Ti", "Ti", "Ti", "Ti", "Ti", "Ti", "Ti", "Ti", "Ti", "Ti", "Ti", "Ti", "Ti", "Ti", "Ti", "Ti", "Ti", "Ti", "Ti", "Ti", "Ti", "Ti", "Ti", "Ti", "Ti", "Ti", "Ti", "Ti", "Ti", "Ti", "Ti", "Ti", "Ti", "Ti", "Ti", "Ti", "Ti", "Ti", "Ti", "Ti", "Ti", "Ti", "Ti", "Ti", "Ti", "Ti", "Ti", "Ti", "Ti", "Ti", "Ti", "Ti", "Ti", "Ti", "Ti", "Ti", "Ti", "Ti", "Ti", "Ti", "Ti", "Ti", "Ti", "Ti", "Ti", "Ti", "Ti", "Ti", "Ti"], "cell": [[9.2738, 0.0, 0.0], [0.0, 10.582654, 0.0], [2.086605, -4.938572, 19.524311]], "positions": [[8.28454, 0.054344, 15.128377], [10.50137, 6.194177, 14.885966], [7.538523, 2.852863, 15.818952], [10.363365, -1.494287, 15.483573], [8.005874, 5.680644, 16.382661], [10.213457, 1.228113, 16.4364], [7.984972, -2.030272, 17.153544], [10.044853, 4.093215, 16.814181], [7.900077, 0.761094, 18.014877], [10.309619, -3.689929, 17.655989], [7.80404, 3.67524, 18.53224], [10.24223, -0.876169, 18.376243], [7.956606, -4.107916, 19.294708], [10.191912, 2.090138, 19.084585], [1.199149, 3.616692, 0.462917], [3.434455, 9.814746, 0.252795], [1.148831, 6.582999, 1.17126], [3.587021, 2.03159, 1.015263], [1.081442, 9.396759, 1.891513], [3.490984, 4.945736, 1.532626], [1.346208, 1.613615, 2.733321], [3.40609, 7.737102, 2.393959], [1.177604, 4.478717, 3.111103], [3.385187, 0.026186, 3.164842], [1.027696, 7.201117, 4.06393], [3.852539, 2.853967, 3.72855], [0.889691, -0.487348, 4.661536], [3.106521, 5.652486, 4.419126], [9.22433, 2.667513, 14.161333], [3.19349, -2.632634, 14.402546], [8.777668, 5.357126, 13.477312], [1.925109, 0.89383, 13.749151], [9.54044, -2.452385, 12.815077], [2.073404, 3.833525, 13.125368], [9.078475, 0.382243, 12.218897], [2.203842, 6.518549, 12.106542], [9.113709, 3.333952, 11.418415], [2.378839, -1.214925, 11.834881], [9.151986, 6.068601, 10.530876], [2.144233, 1.670867, 11.042547], [9.231581, -1.655996, 10.125378], [2.240914, 4.457767, 10.149531], [9.150147, 1.249063, 9.397972], [2.15948, 7.362826, 9.422124], [9.246828, 4.035963, 8.504955], [2.239075, -0.361771, 9.016626], [9.012222, 6.921755, 7.712621], [2.277352, 2.372878, 8.129088], [9.187219, -0.811719, 7.44096], [2.312587, 5.324586, 7.328606], [9.317657, 1.873305, 6.422135], [1.850622, 8.159215, 6.732426], [9.465952, 4.813, 5.798351], [2.613393, 0.349703, 6.07019], [8.197571, 8.339464, 5.144956], [2.166732, 3.039317, 5.38617], [3.64764, 0.054344, 15.128377], [5.86447, 6.194177, 14.885966], [2.901623, 2.852863, 15.818952], [5.726465, -1.494287, 15.483573], [3.368974, 5.680644, 16.382661], [5.576557, 1.228113, 16.4364], [3.348072, -2.030272, 17.153544], [5.407953, 4.093215, 16.814181], [3.263177, 0.761094, 18.014877], [5.672719, -3.689929, 17.655989], [3.16714, 3.67524, 18.53224], [5.60533, -0.876169, 18.376243], [3.319706, -4.107916, 19.294708], [5.555012, 2.090138, 19.084585], [5.836049, 3.616692, 0.462917], [8.071355, 9.814746, 0.252795], [5.785731, 6.582999, 1.17126], [8.223921, 2.03159, 1.015263], [5.718342, 9.396759, 1.891513], [8.127884, 4.945736, 1.532626], [5.983108, 1.613615, 2.733321], [8.04299, 7.737102, 2.393959], [5.814504, 4.478717, 3.111103], [8.022087, 0.026186, 3.164842], [5.664596, 7.201117, 4.06393], [8.489439, 2.853967, 3.72855], [5.526591, -0.487348, 4.661536], [7.743421, 5.652486, 4.419126], [4.58743, 2.667513, 14.161333], [7.83039, -2.632634, 14.402546], [4.140768, 5.357126, 13.477312], [6.562009, 0.89383, 13.749151], [4.90354, -2.452385, 12.815077], [6.710304, 3.833525, 13.125368], [4.441575, 0.382243, 12.218897], [6.840742, 6.518549, 12.106542], [4.476809, 3.333952, 11.418415], [7.015739, -1.214925, 11.834881], [4.515086, 6.068601, 10.530876], [6.781133, 1.670867, 11.042547], [4.594681, -1.655996, 10.125378], [6.877814, 4.457767, 10.149531], [4.513247, 1.249063, 9.397972], [6.79638, 7.362826, 9.422124], [4.609928, 4.035963, 8.504955], [6.875975, -0.361771, 9.016626], [4.375322, 6.921755, 7.712621], [6.914252, 2.372878, 8.129088], [4.550319, -0.811719, 7.44096], [6.949487, 5.324586, 7.328606], [4.680757, 1.873305, 6.422135], [6.487522, 8.159215, 6.732426], [4.829052, 4.813, 5.798351], [7.250293, 0.349703, 6.07019], [3.560671, 8.339464, 5.144956], [6.803632, 3.039317, 5.38617]]}, "relaxed_by_dft_angstrom": {"symbols": ["Ti", "Ti", "Ti", "Ti", "Ti", "Ti", "Ti", "Ti", "Ti", "Ti", "Ti", "Ti", "Ti", "Ti", "Ti", "Ti", "Ti", "Ti", "Ti", "Ti", "Ti", "Ti", "Ti", "Ti", "Ti", "Ti", "Ti", "Ti", "Ti", "Ti", "Ti", "Ti", "Ti", "Ti", "Ti", "Ti", "Ti", "Ti", "Ti", "Ti", "Ti", "Ti", "Ti", "Ti", "Ti", "Ti", "Ti", "Ti", "Ti", "Ti", "Ti", "Ti", "Ti", "Ti", "Ti", "Ti", "Ti", "Ti", "Ti", "Ti", "Ti", "Ti", "Ti", "Ti", "Ti", "Ti", "Ti", "Ti", "Ti", "Ti", "Ti", "Ti", "Ti", "Ti", "Ti", "Ti", "Ti", "Ti", "Ti", "Ti", "Ti", "Ti", "Ti", "Ti", "Ti", "Ti", "Ti", "Ti", "Ti", "Ti", "Ti", "Ti", "Ti", "Ti", "Ti", "Ti", "Ti", "Ti", "Ti", "Ti", "Ti", "Ti", "Ti", "Ti", "Ti", "Ti", "Ti", "Ti", "Ti", "Ti", "Ti", "Ti"], "cell": [[9.2738, 0.0, 0.0], [0.0, 10.582654, 0.0], [2.086605, -4.938572, 19.524311]], "positions": [[8.266245, -0.003844, 15.125327], [10.488684, 6.119645, 14.911225], [7.601742, 2.863128, 15.837667], [10.343627, -1.551484, 15.533203], [7.991599, 5.681297, 16.443662], [10.244124, 1.194685, 16.413109], [7.950306, -2.040427, 17.19225], [10.093816, 4.073308, 16.882448], [7.910004, 0.767075, 17.980974], [10.285554, -3.683872, 17.661337], [7.833141, 3.657098, 18.557568], [10.222191, -0.878294, 18.394464], [7.947344, -4.088056, 19.29952], [10.214422, 2.043683, 19.083473], [1.176639, 3.663147, 0.464029], [3.443718, 9.794886, 0.247982], [1.16887, 6.585124, 1.153038], [3.55792, 2.049732, 0.989935], [1.105507, 9.390702, 1.886165], [3.481057, 4.939755, 1.566528], [1.297245, 1.633522, 2.665054], [3.440755, 7.747257, 2.355253], [1.146937, 4.512145, 3.134393], [3.399462, 0.025533, 3.103841], [1.047434, 7.258314, 4.0143], [3.789319, 2.843702, 3.709835], [0.902377, -0.412815, 4.636277], [3.124816, 5.710673, 4.422176], [9.23041, 2.62554, 14.116963], [3.206888, -2.692462, 14.452464], [8.82481, 5.311663, 13.444288], [1.936064, 0.812288, 13.72427], [9.512648, -2.419723, 12.813399], [2.11737, 3.764682, 13.100728], [9.10428, 0.410212, 12.159538], [2.169004, 6.491472, 12.125931], [9.143169, 3.333716, 11.389454], [2.366476, -1.235673, 11.780823], [9.128286, 6.096689, 10.534258], [2.159727, 1.670412, 11.020416], [9.245279, -1.649528, 10.119512], [2.241889, 4.450624, 10.15898], [9.149172, 1.256206, 9.388523], [2.145783, 7.356358, 9.427991], [9.231334, 4.036418, 8.527087], [2.262776, -0.389859, 9.013244], [9.024585, 6.942502, 7.76668], [2.247892, 2.373114, 8.158049], [9.222057, -0.784643, 7.421572], [2.286781, 5.296618, 7.387965], [9.273691, 1.942148, 6.446775], [1.878413, 8.126553, 6.734103], [9.454997, 4.894541, 5.823233], [2.566251, 0.395167, 6.103214], [8.184173, 8.399292, 5.095038], [2.160651, 3.08129, 5.43054], [3.629345, -0.003844, 15.125327], [5.851784, 6.119645, 14.911225], [2.964842, 2.863128, 15.837667], [5.706727, -1.551484, 15.533203], [3.354699, 5.681297, 16.443662], [5.607224, 1.194685, 16.413109], [3.313406, -2.040427, 17.19225], [5.456916, 4.073308, 16.882448], [3.273104, 0.767075, 17.980974], [5.648654, -3.683872, 17.661337], [3.196241, 3.657098, 18.557568], [5.585291, -0.878294, 18.394464], [3.310444, -4.088056, 19.29952], [5.577522, 2.043683, 19.083473], [5.813539, 3.663147, 0.464029], [8.080618, 9.794886, 0.247982], [5.80577, 6.585124, 1.153038], [8.19482, 2.049732, 0.989935], [5.742407, 9.390702, 1.886165], [8.117957, 4.939755, 1.566528], [5.934145, 1.633522, 2.665054], [8.077655, 7.747257, 2.355253], [5.783837, 4.512145, 3.134393], [8.036362, 0.025533, 3.103841], [5.684334, 7.258314, 4.0143], [8.426219, 2.843702, 3.709835], [5.539277, -0.412815, 4.636277], [7.761716, 5.710673, 4.422176], [4.59351, 2.62554, 14.116963], [7.843788, -2.692462, 14.452464], [4.18791, 5.311663, 13.444288], [6.572964, 0.812288, 13.72427], [4.875748, -2.419723, 12.813399], [6.75427, 3.764682, 13.100728], [4.46738, 0.410212, 12.159538], [6.805904, 6.491472, 12.125931], [4.506269, 3.333716, 11.389454], [7.003376, -1.235673, 11.780823], [4.491386, 6.096689, 10.534258], [6.796627, 1.670412, 11.020416], [4.608379, -1.649528, 10.119512], [6.878789, 4.450624, 10.15898], [4.512272, 1.256206, 9.388523], [6.782683, 7.356358, 9.427991], [4.594434, 4.036418, 8.527087], [6.899676, -0.389859, 9.013244], [4.387685, 6.942502, 7.76668], [6.884792, 2.373114, 8.158049], [4.585157, -0.784643, 7.421572], [6.923681, 5.296618, 7.387965], [4.636791, 1.942148, 6.446775], [6.515313, 8.126553, 6.734103], [4.818097, 4.894541, 5.823233], [7.203151, 0.395167, 6.103214], [3.547273, 8.399292, 5.095038], [6.797551, 3.08129, 5.43054]]}}, {"cell": "Σ13(31-40) tilt boundary with one Se", "site": "in place of one Ti, 0.5 Å from site 8, 10 neighbours at 2.48–2.95 Å and the next at 3.82", "energy_from_the_grain_eV": -0.81, "k_mesh": [4, 3, 2], "energy_eV": -283454.6725654359, "stress_GPa": [[-3.166, 0.0048, -0.3572], [0.0048, -0.0499, 0.4763], [-0.3572, 0.4763, -0.9527]], "total_site_moment_bohr_magnetons": 0.0, "start_made_by": "relaxation in the learned potential PET-MAD", "start_angstrom": {"symbols": ["Ti", "Ti", "Ti", "Ti", "Ti", "Ti", "Ti", "Ti", "Ti", "Ti", "Ti", "Ti", "Ti", "Ti", "Ti", "Ti", "Ti", "Ti", "Ti", "Ti", "Ti", "Ti", "Ti", "Ti", "Ti", "Ti", "Ti", "Ti", "Ti", "Ti", "Ti", "Ti", "Ti", "Ti", "Ti", "Ti", "Ti", "Ti", "Ti", "Ti", "Ti", "Ti", "Ti", "Ti", "Ti", "Ti", "Ti", "Ti", "Ti", "Ti", "Ti", "Ti", "Ti", "Ti", "Se", "Ti", "Ti", "Ti", "Ti", "Ti", "Ti", "Ti", "Ti", "Ti", "Ti", "Ti", "Ti", "Ti", "Ti", "Ti", "Ti", "Ti", "Ti", "Ti", "Ti", "Ti", "Ti", "Ti", "Ti", "Ti", "Ti", "Ti", "Ti", "Ti", "Ti", "Ti", "Ti", "Ti", "Ti", "Ti", "Ti", "Ti", "Ti", "Ti", "Ti", "Ti", "Ti", "Ti", "Ti", "Ti", "Ti", "Ti", "Ti", "Ti", "Ti", "Ti", "Ti", "Ti", "Ti", "Ti", "Ti", "Ti"], "cell": [[9.2738, 0.0, 0.0], [0.0, 10.582654, 0.0], [2.086605, -4.938572, 19.524311]], "positions": [[8.279771, -0.009172, 15.119318], [10.507349, 6.08612, 14.897364], [7.608174, 2.867696, 15.824423], [10.347157, -1.560617, 15.517754], [7.989879, 5.707292, 16.450852], [10.252137, 1.18555, 16.410437], [7.940927, -1.974955, 17.212077], [10.085173, 4.07356, 16.864226], [7.893934, 0.823649, 17.996035], [10.272352, -3.642889, 17.618021], [7.814161, 3.705996, 18.532367], [10.215835, -0.829794, 18.404285], [7.937241, -4.013033, 19.294271], [10.201071, 2.081058, 19.086181], [1.165739, 3.786834, 0.536397], [3.418701, 9.846185, 0.189447], [1.153863, 6.659331, 1.210708], [3.533744, 2.074764, 0.978253], [1.104458, 9.567722, 1.807905], [3.474256, 4.997775, 1.645835], [1.269541, 1.7611, 2.66832], [3.31779, 7.808208, 2.47921], [1.068751, 4.739811, 3.236194], [3.344924, 0.115354, 3.115522], [0.912824, 7.382984, 4.447516], [3.775661, 2.904853, 3.704599], [0.828037, -0.357308, 4.511211], [3.094146, 5.777554, 4.475489], [9.236313, 2.586294, 14.118025], [3.228698, -2.701403, 14.477257], [8.822087, 5.2709, 13.47293], [1.943894, 0.78707, 13.706492], [9.515956, -2.461799, 12.791654], [2.127258, 3.714179, 13.093324], [9.123541, 0.342181, 12.145118], [2.202473, 6.439714, 12.174356], [9.160097, 3.227229, 11.399116], [2.380761, -1.272049, 11.77751], [9.143126, 6.008176, 10.615951], [2.176506, 1.602425, 10.988661], [9.298433, -1.729963, 10.064374], [2.260051, 4.39314, 10.182898], [9.177509, 1.125244, 9.322166], [2.207583, 7.234385, 9.538619], [9.258897, 3.920977, 8.582234], [2.291146, -0.453157, 8.97921], [9.160584, 6.771519, 7.931461], [2.258766, 2.305396, 8.150904], [9.278139, -0.943927, 7.239845], [2.34853, 5.217926, 7.378226], [9.258038, 1.856833, 6.43367], [2.095398, 8.073484, 6.975379], [9.421706, 4.831082, 5.902764], [2.561333, 0.344775, 6.109384], [7.849853, 8.787234, 4.679457], [2.12417, 3.045844, 5.414334], [3.635471, -0.006581, 15.134735], [5.863663, 6.091465, 14.903652], [2.969985, 2.874165, 15.836401], [5.710246, -1.550301, 15.531077], [3.354526, 5.709271, 16.467767], [5.616573, 1.191935, 16.429221], [3.306361, -1.981519, 17.221958], [5.444359, 4.065398, 16.882877], [3.268455, 0.836518, 18.00665], [5.646943, -3.642811, 17.634581], [3.171892, 3.7077, 18.567345], [5.567035, -0.83597, 18.427957], [3.2919, -3.98907, 19.275956], [5.553134, 2.097782, 19.140206], [5.793295, 3.754507, 0.482532], [8.04696, 9.860945, 0.209416], [5.777702, 6.691386, 1.173433], [8.175702, 2.154327, 0.958122], [5.642364, 9.466445, 1.79779], [8.087125, 5.053494, 1.595959], [5.896639, 1.714409, 2.640404], [8.11442, 7.885105, 2.276646], [5.809487, 4.579792, 3.176447], [7.980319, 0.15474, 2.97151], [5.635082, 7.312469, 3.935994], [8.40693, 2.921769, 3.707285], [5.457415, -0.332136, 4.586157], [7.75846, 5.839763, 4.530115], [4.60432, 2.589945, 14.131384], [7.85612, -2.697001, 14.468925], [4.19446, 5.272151, 13.469923], [6.591856, 0.784304, 13.70222], [4.883726, -2.455174, 12.795674], [6.759952, 3.714035, 13.088959], [4.475019, 0.361772, 12.168288], [6.826656, 6.45367, 12.17815], [4.518001, 3.241725, 11.399452], [7.017469, -1.268987, 11.734697], [4.538237, 6.016388, 10.596341], [6.824479, 1.579714, 10.986233], [4.643803, -1.700303, 10.084485], [6.895172, 4.368312, 10.203762], [4.552784, 1.17185, 9.369587], [6.838226, 7.291254, 9.474806], [4.596121, 3.962292, 8.556308], [6.976608, -0.501686, 8.904267], [4.489814, 6.876866, 7.845853], [6.890381, 2.323661, 8.151886], [4.706087, -0.81334, 7.354285], [6.949435, 5.191952, 7.523998], [4.624205, 1.957869, 6.421059], [6.693233, 7.933162, 6.744275], [4.90331, 4.96562, 5.821379], [7.186492, 0.396616, 6.083523], [3.577316, 8.363411, 5.173194], [6.794361, 3.090058, 5.422559]]}, "relaxed_by_dft_angstrom": {"symbols": ["Ti", "Ti", "Ti", "Ti", "Ti", "Ti", "Ti", "Ti", "Ti", "Ti", "Ti", "Ti", "Ti", "Ti", "Ti", "Ti", "Ti", "Ti", "Ti", "Ti", "Ti", "Ti", "Ti", "Ti", "Ti", "Ti", "Ti", "Ti", "Ti", "Ti", "Ti", "Ti", "Ti", "Ti", "Ti", "Ti", "Ti", "Ti", "Ti", "Ti", "Ti", "Ti", "Ti", "Ti", "Ti", "Ti", "Ti", "Ti", "Ti", "Ti", "Ti", "Ti", "Ti", "Ti", "Se", "Ti", "Ti", "Ti", "Ti", "Ti", "Ti", "Ti", "Ti", "Ti", "Ti", "Ti", "Ti", "Ti", "Ti", "Ti", "Ti", "Ti", "Ti", "Ti", "Ti", "Ti", "Ti", "Ti", "Ti", "Ti", "Ti", "Ti", "Ti", "Ti", "Ti", "Ti", "Ti", "Ti", "Ti", "Ti", "Ti", "Ti", "Ti", "Ti", "Ti", "Ti", "Ti", "Ti", "Ti", "Ti", "Ti", "Ti", "Ti", "Ti", "Ti", "Ti", "Ti", "Ti", "Ti", "Ti", "Ti", "Ti"], "cell": [[9.2738, 0.0, 0.0], [0.0, 10.582654, 0.0], [2.086605, -4.938572, 19.524311]], "positions": [[8.257069, -0.002529, 15.153419], [10.532277, 6.079095, 14.887475], [7.599851, 2.884311, 15.812226], [10.332865, -1.571608, 15.484113], [7.989517, 5.727168, 16.457744], [10.249653, 1.193436, 16.424515], [7.936723, -1.953285, 17.204842], [10.085581, 4.076637, 16.852707], [7.895781, 0.839383, 18.023774], [10.266497, -3.621342, 17.630412], [7.819041, 3.720756, 18.516089], [10.21313, -0.823234, 18.386496], [7.930262, -4.012368, 19.288737], [10.201883, 2.097727, 19.100704], [1.156628, 3.752707, 0.520641], [3.428612, 9.852605, 0.190034], [1.153381, 6.63481, 1.196211], [3.537414, 2.086733, 0.962062], [1.093667, 9.592484, 1.809654], [3.458342, 4.987264, 1.620012], [1.291247, 1.793787, 2.669602], [3.272116, 7.818564, 2.486687], [1.057887, 4.7407, 3.248877], [3.380345, 0.118041, 3.103425], [0.899319, 7.354109, 4.531991], [3.792296, 2.90724, 3.725555], [0.883061, -0.353877, 4.460448], [3.107541, 5.777051, 4.440097], [9.237261, 2.57567, 14.121823], [3.233085, -2.691909, 14.481037], [8.811137, 5.261047, 13.503591], [1.959199, 0.797935, 13.702923], [9.495244, -2.484329, 12.761464], [2.124407, 3.713464, 13.073055], [9.124967, 0.321967, 12.151601], [2.215916, 6.424697, 12.183133], [9.178371, 3.204444, 11.390312], [2.369102, -1.276655, 11.76084], [9.160464, 5.981219, 10.633813], [2.189418, 1.577765, 10.987758], [9.293156, -1.735146, 10.037376], [2.274416, 4.386745, 10.170372], [9.183235, 1.132116, 9.335469], [2.217901, 7.211673, 9.559973], [9.265093, 3.946717, 8.562271], [2.287512, -0.457843, 8.9487], [9.17856, 6.770486, 7.923605], [2.259871, 2.318616, 8.144975], [9.27392, -0.944064, 7.173664], [2.36706, 5.240574, 7.335531], [9.252484, 1.830582, 6.434994], [2.096492, 8.060532, 6.995317], [9.393463, 4.791968, 5.916798], [2.527615, 0.32306, 6.110311], [7.912539, 8.725244, 4.766295], [2.126487, 3.016114, 5.407702], [3.608808, 0.004663, 15.170251], [5.882542, 6.08399, 14.899341], [2.959884, 2.885967, 15.827614], [5.696148, -1.553374, 15.502053], [3.344403, 5.724692, 16.476932], [5.620675, 1.200154, 16.434782], [3.303587, -1.965823, 17.206604], [5.438196, 4.070208, 16.864339], [3.27093, 0.851273, 18.02432], [5.643886, -3.63284, 17.633745], [3.187343, 3.711782, 18.566062], [5.559296, -0.820361, 18.407594], [3.291291, -3.983529, 19.273347], [5.563453, 2.109633, 19.139829], [5.793289, 3.748149, 0.474275], [8.058805, 9.86298, 0.172721], [5.769883, 6.707512, 1.20023], [8.169701, 2.127729, 0.966565], [5.671475, 9.461816, 1.757192], [8.077025, 5.039282, 1.577836], [5.8969, 1.7379, 2.639206], [8.133271, 7.843436, 2.308376], [5.78256, 4.616787, 3.161953], [7.966261, 0.127726, 3.008512], [5.635335, 7.392156, 3.966909], [8.373572, 2.936175, 3.704397], [5.422117, -0.274939, 4.620512], [7.719453, 5.847058, 4.51238], [4.611621, 2.580287, 14.136095], [7.853856, -2.685453, 14.473871], [4.183361, 5.25592, 13.504851], [6.611261, 0.784931, 13.699057], [4.867075, -2.473193, 12.779556], [6.762598, 3.718708, 13.059776], [4.47464, 0.340585, 12.185643], [6.843753, 6.44222, 12.191374], [4.52484, 3.225929, 11.401886], [7.012445, -1.270901, 11.713129], [4.56652, 6.003066, 10.620351], [6.831591, 1.566375, 11.000796], [4.635347, -1.699094, 10.086265], [6.902492, 4.345912, 10.195988], [4.553152, 1.170398, 9.376809], [6.860267, 7.277352, 9.502407], [4.602068, 3.966314, 8.555589], [6.96463, -0.500288, 8.889432], [4.500035, 6.874825, 7.911281], [6.901406, 2.322817, 8.14978], [4.677607, -0.834596, 7.3613], [6.938476, 5.230432, 7.5165], [4.627873, 1.974135, 6.461858], [6.691562, 7.925647, 6.769052], [4.92667, 5.007802, 5.805503], [7.157279, 0.38215, 6.022008], [3.564335, 8.369722, 5.166354], [6.791318, 3.103212, 5.439561]]}}, {"cell": "Σ13(31-40) tilt boundary with one Se", "site": "in place of one Ti, 0.6 Å from site 7, 10 neighbours at 2.49–2.94 Å and the next at 3.70", "energy_from_the_grain_eV": -0.796, "k_mesh": [4, 3, 2], "energy_eV": -283454.65905131807, "stress_GPa": [[-3.1341, -0.0589, -0.3839], [-0.0589, -0.1074, -0.6001], [-0.3839, -0.6001, -0.9117]], "total_site_moment_bohr_magnetons": 0.0, "start_made_by": "relaxation in the learned potential PET-MAD", "start_angstrom": {"symbols": ["Ti", "Ti", "Ti", "Ti", "Ti", "Ti", "Ti", "Ti", "Ti", "Ti", "Ti", "Ti", "Ti", "Ti", "Ti", "Ti", "Ti", "Ti", "Ti", "Ti", "Ti", "Ti", "Ti", "Ti", "Ti", "Ti", "Ti", "Ti", "Se", "Ti", "Ti", "Ti", "Ti", "Ti", "Ti", "Ti", "Ti", "Ti", "Ti", "Ti", "Ti", "Ti", "Ti", "Ti", "Ti", "Ti", "Ti", "Ti", "Ti", "Ti", "Ti", "Ti", "Ti", "Ti", "Ti", "Ti", "Ti", "Ti", "Ti", "Ti", "Ti", "Ti", "Ti", "Ti", "Ti", "Ti", "Ti", "Ti", "Ti", "Ti", "Ti", "Ti", "Ti", "Ti", "Ti", "Ti", "Ti", "Ti", "Ti", "Ti", "Ti", "Ti", "Ti", "Ti", "Ti", "Ti", "Ti", "Ti", "Ti", "Ti", "Ti", "Ti", "Ti", "Ti", "Ti", "Ti", "Ti", "Ti", "Ti", "Ti", "Ti", "Ti", "Ti", "Ti", "Ti", "Ti", "Ti", "Ti", "Ti", "Ti", "Ti", "Ti"], "cell": [[9.2738, 0.0, 0.0], [0.0, 10.582654, 0.0], [2.086605, -4.938572, 19.524311]], "positions": [[8.24853, -0.005112, 15.106316], [10.44966, 6.180657, 14.984811], [7.808103, 3.061291, 15.860327], [10.335275, -1.451056, 15.517092], [8.008084, 5.794521, 16.600644], [10.29159, 1.376096, 16.246388], [7.961787, -1.973809, 17.204679], [10.228848, 4.263965, 17.071579], [7.976005, 0.883014, 17.889107], [10.320571, -3.537907, 17.714965], [7.88904, 3.723855, 18.608826], [10.245537, -0.714365, 18.329907], [7.979428, -4.006997, 19.3516], [10.274397, 2.131031, 19.026886], [1.193699, 3.732188, 0.43601], [3.502221, 9.879518, 0.290302], [1.19755, 6.617635, 1.14646], [3.572901, 2.146968, 0.999869], [1.139705, 9.43256, 1.934946], [3.504661, 5.006189, 1.56662], [1.301647, 1.667926, 2.670527], [3.465699, 7.782837, 2.337925], [1.167129, 4.533505, 3.121115], [3.417762, 0.082689, 3.126262], [1.059167, 7.265756, 4.011512], [3.806734, 2.890752, 3.717011], [0.913321, -0.396607, 4.643746], [3.125912, 5.728083, 4.440108], [8.871117, 2.22842, 13.72788], [3.166023, -2.662175, 14.446047], [8.79609, 5.205763, 13.550452], [1.868481, 0.773129, 13.601644], [9.480695, -2.483362, 12.816318], [1.929362, 3.629726, 13.522621], [9.051631, 0.298116, 12.020666], [2.089906, 6.274037, 12.225183], [9.187139, 3.222247, 11.333988], [2.325069, -1.355519, 11.766333], [9.098059, 6.006793, 10.558772], [2.174824, 1.513634, 10.94579], [9.214318, -1.751376, 10.0814], [2.230458, 4.395507, 10.192426], [9.124289, 1.21049, 9.35202], [2.135025, 7.25399, 9.483103], [9.224923, 4.010661, 8.545058], [2.241709, -0.479815, 8.984356], [9.008758, 6.922461, 7.775255], [2.227569, 2.335479, 8.160863], [9.219508, -0.802655, 7.380564], [2.287906, 5.247937, 7.408224], [9.271108, 1.945533, 6.42062], [1.885961, 8.089165, 6.748622], [9.463558, 4.896982, 5.825826], [2.562499, 0.386685, 6.12293], [8.177721, 8.415277, 5.071103], [2.162635, 3.078618, 5.420317], [3.624228, 0.037749, 15.138304], [5.921431, 6.058642, 14.906843], [3.153051, 2.939437, 16.060006], [5.696583, -1.562976, 15.526118], [3.407759, 5.766268, 16.454243], [5.722896, 1.243592, 16.343401], [3.328587, -1.97136, 17.196713], [5.550735, 4.137954, 16.936195], [3.303411, 0.838491, 17.945317], [5.656356, -3.598146, 17.697627], [3.269937, 3.775932, 18.667546], [5.619139, -0.782992, 18.372697], [3.33466, -4.025154, 19.341242], [5.61432, 2.103198, 19.049751], [5.843712, 3.758627, 0.433983], [8.108257, 9.882703, 0.317329], [5.84374, 6.619406, 1.11869], [8.211662, 2.15935, 1.003535], [5.767922, 9.41959, 1.938338], [8.148551, 5.021383, 1.556741], [5.935688, 1.665937, 2.668552], [8.104744, 7.792386, 2.342543], [5.811452, 4.536436, 3.110812], [8.051459, 0.086505, 3.129936], [5.692924, 7.260564, 4.00002], [8.441813, 2.892716, 3.711697], [5.547097, -0.397833, 4.644864], [7.765215, 5.73097, 4.435007], [4.552123, 2.608357, 14.138725], [7.83289, -2.703301, 14.456864], [4.130987, 5.243159, 13.504902], [6.486267, 0.717045, 13.67399], [4.853907, -2.481377, 12.818986], [6.684537, 3.699632, 13.044906], [4.412554, 0.315773, 12.164256], [6.822931, 6.417513, 12.173361], [4.396689, 3.293131, 11.480259], [6.962354, -1.321042, 11.754592], [4.476961, 6.049585, 10.607064], [6.704837, 1.603475, 10.938323], [4.581946, -1.67446, 10.104637], [6.858332, 4.351814, 10.195014], [4.494865, 1.2221, 9.334336], [6.756483, 7.272617, 9.440922], [4.577936, 3.999937, 8.574066], [6.894112, -0.452629, 9.00559], [4.370836, 6.920263, 7.789874], [6.875407, 2.341744, 8.131155], [4.598626, -0.803932, 7.398077], [6.919204, 5.250657, 7.409656], [4.629655, 1.9557, 6.431861], [6.522101, 8.087014, 6.741971], [4.831916, 4.898653, 5.829606], [7.192561, 0.389815, 6.114896], [3.548425, 8.411607, 5.078294], [6.800425, 3.081349, 5.409061]]}, "relaxed_by_dft_angstrom": {"symbols": ["Ti", "Ti", "Ti", "Ti", "Ti", "Ti", "Ti", "Ti", "Ti", "Ti", "Ti", "Ti", "Ti", "Ti", "Ti", "Ti", "Ti", "Ti", "Ti", "Ti", "Ti", "Ti", "Ti", "Ti", "Ti", "Ti", "Ti", "Ti", "Se", "Ti", "Ti", "Ti", "Ti", "Ti", "Ti", "Ti", "Ti", "Ti", "Ti", "Ti", "Ti", "Ti", "Ti", "Ti", "Ti", "Ti", "Ti", "Ti", "Ti", "Ti", "Ti", "Ti", "Ti", "Ti", "Ti", "Ti", "Ti", "Ti", "Ti", "Ti", "Ti", "Ti", "Ti", "Ti", "Ti", "Ti", "Ti", "Ti", "Ti", "Ti", "Ti", "Ti", "Ti", "Ti", "Ti", "Ti", "Ti", "Ti", "Ti", "Ti", "Ti", "Ti", "Ti", "Ti", "Ti", "Ti", "Ti", "Ti", "Ti", "Ti", "Ti", "Ti", "Ti", "Ti", "Ti", "Ti", "Ti", "Ti", "Ti", "Ti", "Ti", "Ti", "Ti", "Ti", "Ti", "Ti", "Ti", "Ti", "Ti", "Ti", "Ti", "Ti"], "cell": [[9.2738, 0.0, 0.0], [0.0, 10.582654, 0.0], [2.086605, -4.938572, 19.524311]], "positions": [[8.218816, -0.002264, 15.05739], [10.437858, 6.208236, 14.989557], [7.758218, 3.065386, 15.846864], [10.317397, -1.445579, 15.491461], [7.993867, 5.765236, 16.578556], [10.312596, 1.348269, 16.177758], [7.969708, -1.965861, 17.197253], [10.22708, 4.241771, 17.017898], [7.977106, 0.888986, 17.887834], [10.317482, -3.573302, 17.695881], [7.892772, 3.741286, 18.606358], [10.256303, -0.738143, 18.335935], [7.974185, -3.990178, 19.340952], [10.280433, 2.145278, 19.003382], [1.205465, 3.740264, 0.444253], [3.506126, 9.889682, 0.30632], [1.200894, 6.644477, 1.148536], [3.582397, 2.148863, 1.005145], [1.140342, 9.459894, 1.938091], [3.511215, 5.019922, 1.572749], [1.309035, 1.688554, 2.668408], [3.475624, 7.798715, 2.347612], [1.168831, 4.555826, 3.119751], [3.419956, 0.102308, 3.147299], [1.063626, 7.279871, 4.012682], [3.809014, 2.909876, 3.711793], [0.918113, -0.387872, 4.645152], [3.112085, 5.736252, 4.457518], [8.927106, 2.267309, 13.801057], [3.177873, -2.650192, 14.447736], [8.751681, 5.1608, 13.568308], [1.940644, 0.75769, 13.539026], [9.439127, -2.527963, 12.796436], [1.917024, 3.652708, 13.598791], [9.040732, 0.302826, 12.057932], [2.083014, 6.253349, 12.23743], [9.18775, 3.262633, 11.341972], [2.352204, -1.402599, 11.764553], [9.09774, 5.9996, 10.549524], [2.147158, 1.447783, 10.940065], [9.214151, -1.728694, 10.08715], [2.221079, 4.402409, 10.161283], [9.130897, 1.21094, 9.314963], [2.142869, 7.267983, 9.485364], [9.212695, 4.004738, 8.536253], [2.242, -0.495964, 8.978766], [9.019245, 6.919294, 7.773742], [2.240621, 2.333076, 8.157379], [9.20589, -0.810493, 7.390319], [2.28837, 5.245296, 7.410227], [9.273984, 1.949877, 6.416279], [1.901781, 8.086422, 6.755807], [9.467798, 4.904911, 5.820329], [2.5518, 0.387281, 6.131902], [8.180149, 8.421956, 5.07297], [2.160946, 3.081997, 5.420682], [3.580224, 0.044654, 15.156577], [5.941607, 6.01693, 14.883085], [3.134303, 2.954628, 16.073322], [5.691922, -1.5864, 15.549148], [3.420233, 5.747464, 16.421484], [5.699489, 1.257117, 16.373507], [3.318173, -1.97427, 17.188147], [5.547064, 4.13785, 16.978401], [3.304766, 0.840359, 17.946787], [5.656363, -3.595994, 17.697318], [3.266521, 3.801051, 18.662706], [5.621716, -0.785816, 18.380146], [3.337882, -4.018288, 19.332477], [5.620883, 2.109252, 19.067945], [5.850422, 3.764906, 0.443447], [8.103683, 9.893041, 0.315353], [5.858443, 6.645463, 1.11843], [8.221412, 2.163446, 0.994154], [5.766731, 9.445485, 1.945646], [8.156307, 5.031792, 1.541465], [5.944464, 1.687959, 2.662314], [8.117034, 7.812507, 2.338832], [5.820492, 4.557847, 3.111368], [8.053816, 0.105035, 3.136659], [5.70049, 7.271007, 3.993833], [8.444401, 2.909675, 3.704117], [5.554669, -0.38587, 4.644433], [7.758748, 5.741805, 4.439304], [4.553328, 2.589108, 14.153586], [7.838505, -2.722692, 14.479438], [4.138085, 5.224609, 13.490566], [6.459973, 0.671764, 13.718784], [4.867937, -2.489534, 12.826758], [6.667887, 3.63607, 13.042368], [4.452079, 0.310582, 12.152571], [6.814242, 6.382226, 12.169245], [4.326698, 3.256528, 11.496843], [6.966721, -1.339837, 11.756208], [4.470565, 6.043504, 10.611029], [6.725574, 1.619659, 10.901962], [4.585605, -1.688431, 10.091959], [6.835371, 4.336229, 10.211027], [4.493757, 1.221216, 9.336837], [6.776548, 7.275459, 9.457852], [4.581366, 3.996901, 8.564836], [6.882766, -0.452379, 9.016801], [4.381307, 6.911568, 7.799315], [6.874768, 2.324438, 8.12031], [4.588344, -0.798543, 7.401218], [6.914893, 5.251355, 7.424284], [4.627661, 1.964116, 6.417375], [6.529802, 8.087353, 6.75326], [4.84244, 4.911022, 5.823317], [7.186366, 0.389355, 6.11873], [3.558894, 8.413349, 5.084078], [6.801889, 3.086148, 5.40762]]}}, {"cell": "Σ13(31-40) tilt boundary with one Se", "site": "interstitial, 8 neighbours at 2.45–2.63 Å and the next at 3.47", "energy_from_the_grain_eV": -0.532, "k_mesh": [4, 3, 2], "energy_eV": -285958.7011904773, "stress_GPa": [[-4.4007, -0.0493, -0.1305], [-0.0493, -1.254, -0.2296], [-0.1305, -0.2296, -2.0553]], "total_site_moment_bohr_magnetons": 0.0, "start_made_by": "relaxation in the learned potential PET-MAD", "start_angstrom": {"symbols": ["Ti", "Ti", "Ti", "Ti", "Ti", "Ti", "Ti", "Ti", "Ti", "Ti", "Ti", "Ti", "Ti", "Ti", "Ti", "Ti", "Ti", "Ti", "Ti", "Ti", "Ti", "Ti", "Ti", "Ti", "Ti", "Ti", "Ti", "Ti", "Ti", "Ti", "Ti", "Ti", "Ti", "Ti", "Ti", "Ti", "Ti", "Ti", "Ti", "Ti", "Ti", "Ti", "Ti", "Ti", "Ti", "Ti", "Ti", "Ti", "Ti", "Ti", "Ti", "Ti", "Ti", "Ti", "Ti", "Ti", "Ti", "Ti", "Ti", "Ti", "Ti", "Ti", "Ti", "Ti", "Ti", "Ti", "Ti", "Ti", "Ti", "Ti", "Ti", "Ti", "Ti", "Ti", "Ti", "Ti", "Ti", "Ti", "Ti", "Ti", "Ti", "Ti", "Ti", "Ti", "Ti", "Ti", "Ti", "Ti", "Ti", "Ti", "Ti", "Ti", "Ti", "Ti", "Ti", "Ti", "Ti", "Ti", "Ti", "Ti", "Ti", "Ti", "Ti", "Ti", "Ti", "Ti", "Ti", "Ti", "Ti", "Ti", "Ti", "Ti", "Se"], "cell": [[9.2738, 0.0, 0.0], [0.0, 10.582654, 0.0], [2.086605, -4.938572, 19.524311]], "positions": [[8.299517, 0.06511, 15.017226], [10.50011, 6.107768, 14.923444], [7.608423, 2.887218, 15.734586], [10.307963, -1.537361, 15.541336], [8.02316, 5.693347, 16.419017], [10.260801, 1.237749, 16.432385], [7.956964, -2.000419, 17.194527], [10.155028, 4.118369, 17.126947], [7.910622, 0.801983, 17.915254], [10.270789, -3.649548, 17.696797], [7.833264, 3.659029, 18.551896], [10.21438, -0.846581, 18.404949], [7.965723, -4.097288, 19.304634], [10.237006, 2.054184, 19.131797], [1.170139, 3.649188, 0.509882], [3.468005, 9.802697, 0.29594], [1.182121, 6.575312, 1.204682], [3.567422, 2.04399, 1.006316], [1.119121, 9.379934, 1.938513], [3.485613, 4.943396, 1.580668], [1.293896, 1.616735, 2.677874], [3.452844, 7.745865, 2.363439], [1.149422, 4.499981, 3.147348], [3.406366, 0.035213, 3.13319], [1.052187, 7.243191, 4.045169], [3.792077, 2.846106, 3.691838], [0.901581, -0.42023, 4.648673], [3.140102, 5.709362, 4.401117], [9.805895, 3.029464, 14.400569], [3.165584, -2.637033, 14.466384], [8.831098, 5.421473, 13.403955], [2.044269, 0.759895, 13.693518], [9.513966, -2.380583, 12.819918], [2.206255, 3.859503, 12.805739], [9.231922, 0.30084, 12.012592], [2.153643, 6.557672, 12.105303], [9.187229, 3.330897, 11.370999], [2.351272, -1.273938, 11.680549], [9.146431, 6.083297, 10.525786], [2.146339, 1.713388, 10.961053], [9.237483, -1.724541, 10.068364], [2.247194, 4.45588, 10.071582], [9.129754, 1.255083, 9.378409], [2.15214, 7.332337, 9.375249], [9.222856, 4.033001, 8.515042], [2.246383, -0.389418, 9.017751], [9.031207, 6.916311, 7.74287], [2.233956, 2.380679, 8.103317], [9.219622, -0.791038, 7.405433], [2.29008, 5.29314, 7.316174], [9.264068, 1.926484, 6.425308], [1.886182, 8.13096, 6.735298], [9.449051, 4.867648, 5.814939], [2.562032, 0.388886, 6.108822], [8.178078, 8.393199, 5.096672], [2.15863, 3.055764, 5.401314], [3.603023, -0.016852, 15.306191], [5.858869, 6.130946, 14.935948], [2.990398, 2.874371, 15.994475], [5.647432, -1.64879, 15.734401], [3.374568, 5.718985, 16.484364], [5.596829, 1.200754, 16.413802], [3.285694, -2.087473, 17.27274], [5.493451, 4.092458, 16.877095], [3.279268, 0.768283, 18.053546], [5.668337, -3.706387, 17.726262], [3.242945, 3.671843, 18.65869], [5.570417, -0.88228, 18.440543], [3.3081, -4.104463, 19.337984], [5.599406, 2.047259, 19.094276], [5.816151, 3.685198, 0.449236], [8.080359, 9.790032, 0.329292], [5.812907, 6.579892, 1.147461], [8.186009, 2.069184, 1.003744], [5.748027, 9.383612, 1.912524], [8.122851, 4.942622, 1.58334], [5.933121, 1.625412, 2.667267], [8.080805, 7.74957, 2.38767], [5.791138, 4.502945, 3.123202], [8.037298, 0.035425, 3.132011], [5.690436, 7.240867, 4.027155], [8.433578, 2.841077, 3.706699], [5.546588, -0.424855, 4.63803], [7.776028, 5.705274, 4.412262], [4.458882, 2.664348, 14.113556], [7.787023, -2.630094, 14.439302], [4.143039, 5.417907, 13.473008], [6.04782, 0.417188, 13.775332], [4.880369, -2.340748, 12.839944], [6.58619, 3.950532, 13.08828], [4.397374, 0.435357, 11.892187], [6.818999, 6.54813, 12.092792], [4.514198, 3.324232, 11.322079], [6.967502, -1.281706, 11.680086], [4.487484, 6.085442, 10.584213], [6.721995, 1.677254, 11.000146], [4.598052, -1.711001, 10.051733], [6.88553, 4.4554, 10.16632], [4.497962, 1.277447, 9.291939], [6.774289, 7.306029, 9.391481], [4.602596, 4.061085, 8.496339], [6.883161, -0.391462, 9.009385], [4.391962, 6.91234, 7.741161], [6.877696, 2.378125, 8.14964], [4.571976, -0.806719, 7.38761], [6.933226, 5.285022, 7.344214], [4.636292, 1.94175, 6.403882], [6.522513, 8.122034, 6.742534], [4.822539, 4.880761, 5.804841], [7.186755, 0.388662, 6.121795], [3.543237, 8.389373, 5.082056], [6.802669, 3.067973, 5.411354], [7.925911, 1.999181, 13.267629]]}, "relaxed_by_dft_angstrom": {"symbols": ["Ti", "Ti", "Ti", "Ti", "Ti", "Ti", "Ti", "Ti", "Ti", "Ti", "Ti", "Ti", "Ti", "Ti", "Ti", "Ti", "Ti", "Ti", "Ti", "Ti", "Ti", "Ti", "Ti", "Ti", "Ti", "Ti", "Ti", "Ti", "Ti", "Ti", "Ti", "Ti", "Ti", "Ti", "Ti", "Ti", "Ti", "Ti", "Ti", "Ti", "Ti", "Ti", "Ti", "Ti", "Ti", "Ti", "Ti", "Ti", "Ti", "Ti", "Ti", "Ti", "Ti", "Ti", "Ti", "Ti", "Ti", "Ti", "Ti", "Ti", "Ti", "Ti", "Ti", "Ti", "Ti", "Ti", "Ti", "Ti", "Ti", "Ti", "Ti", "Ti", "Ti", "Ti", "Ti", "Ti", "Ti", "Ti", "Ti", "Ti", "Ti", "Ti", "Ti", "Ti", "Ti", "Ti", "Ti", "Ti", "Ti", "Ti", "Ti", "Ti", "Ti", "Ti", "Ti", "Ti", "Ti", "Ti", "Ti", "Ti", "Ti", "Ti", "Ti", "Ti", "Ti", "Ti", "Ti", "Ti", "Ti", "Ti", "Ti", "Ti", "Se"], "cell": [[9.2738, 0.0, 0.0], [0.0, 10.582654, 0.0], [2.086605, -4.938572, 19.524311]], "positions": [[8.309659, 0.080858, 15.008455], [10.506072, 6.169947, 14.911152], [7.57679, 2.880592, 15.728787], [10.330867, -1.503518, 15.576965], [7.993799, 5.671769, 16.380939], [10.259661, 1.257387, 16.44767], [7.95864, -2.000597, 17.18183], [10.133424, 4.123772, 17.060045], [7.909016, 0.792986, 17.939771], [10.248024, -3.646232, 17.693757], [7.82694, 3.666914, 18.539277], [10.225258, -0.847204, 18.411935], [7.954371, -4.094888, 19.302499], [10.230613, 2.068172, 19.140251], [1.171221, 3.659818, 0.516828], [3.455962, 9.811421, 0.287146], [1.181346, 6.590728, 1.214146], [3.571149, 2.054076, 1.00608], [1.103191, 9.393153, 1.9364], [3.489914, 4.946414, 1.573182], [1.291551, 1.6279, 2.679953], [3.446905, 7.758359, 2.373712], [1.151033, 4.510623, 3.149768], [3.400511, 0.038792, 3.127437], [1.049408, 7.249553, 4.065942], [3.786301, 2.84284, 3.687027], [0.902536, -0.425039, 4.6452], [3.149434, 5.706118, 4.388911], [9.891119, 2.942067, 14.40293], [3.158804, -2.578125, 14.470594], [8.828461, 5.362797, 13.454511], [2.077595, 0.733223, 13.663243], [9.569637, -2.406389, 12.832672], [2.203652, 3.928894, 12.743682], [9.248788, 0.296937, 12.080224], [2.174777, 6.565498, 12.112105], [9.179511, 3.344804, 11.369194], [2.359981, -1.272908, 11.634847], [9.173075, 6.058454, 10.52504], [2.155504, 1.706097, 10.967462], [9.223265, -1.714037, 10.074493], [2.258583, 4.423894, 10.014142], [9.162014, 1.239561, 9.385186], [2.149588, 7.3259, 9.373397], [9.230253, 4.022716, 8.498791], [2.249753, -0.40697, 8.976073], [9.039911, 6.909162, 7.754699], [2.240255, 2.377807, 8.072295], [9.201701, -0.798509, 7.411329], [2.297483, 5.290784, 7.303276], [9.270782, 1.912878, 6.413551], [1.902066, 8.124372, 6.746107], [9.444572, 4.862858, 5.816761], [2.564395, 0.376597, 6.098455], [8.179015, 8.383356, 5.109597], [2.160078, 3.044849, 5.387153], [3.59609, 0.014681, 15.316618], [5.823393, 6.163431, 14.918278], [2.984942, 2.911043, 15.978575], [5.669516, -1.632058, 15.67776], [3.341296, 5.741391, 16.540643], [5.575798, 1.213137, 16.42955], [3.298261, -2.063242, 17.274706], [5.470511, 4.093834, 16.872011], [3.272721, 0.781492, 18.069233], [5.663286, -3.692161, 17.718757], [3.231451, 3.679865, 18.643349], [5.573499, -0.869991, 18.428578], [3.29761, -4.081421, 19.346002], [5.590198, 2.056174, 19.097905], [5.81786, 3.677875, 0.44731], [8.074428, 9.799329, 0.315268], [5.808379, 6.588704, 1.15288], [8.184226, 2.068516, 1.014077], [5.738238, 9.382292, 1.905065], [8.119559, 4.950523, 1.579059], [5.930481, 1.621657, 2.665979], [8.075628, 7.752566, 2.398119], [5.796243, 4.494449, 3.12302], [8.034698, 0.038262, 3.135485], [5.690214, 7.235386, 4.034425], [8.424208, 2.844594, 3.705499], [5.547753, -0.437143, 4.625786], [7.773487, 5.694442, 4.410862], [4.42877, 2.647406, 14.082204], [7.818765, -2.633316, 14.436359], [4.045142, 5.447202, 13.596577], [6.049831, 0.512275, 13.797856], [4.879181, -2.382938, 12.832095], [6.497461, 4.014865, 13.125897], [4.42362, 0.376528, 11.936289], [6.837413, 6.519765, 12.074473], [4.527281, 3.298751, 11.289151], [6.97523, -1.265634, 11.76282], [4.477856, 6.033176, 10.592688], [6.736035, 1.649365, 10.989046], [4.597238, -1.747666, 10.052492], [6.883784, 4.465784, 10.133421], [4.491604, 1.256413, 9.281206], [6.784633, 7.301815, 9.420726], [4.627325, 4.028181, 8.454722], [6.872271, -0.394498, 9.023916], [4.407689, 6.887035, 7.773189], [6.889721, 2.346968, 8.15347], [4.5821, -0.815199, 7.383806], [6.941084, 5.289509, 7.340123], [4.648965, 1.923162, 6.393504], [6.534136, 8.117405, 6.762012], [4.819676, 4.87742, 5.800023], [7.184523, 0.378236, 6.115749], [3.550987, 8.37672, 5.090011], [6.802897, 3.065856, 5.424833], [7.931132, 2.018807, 13.267071]]}}, {"cell": "Σ13(31-40) tilt boundary with one Se", "site": "in place of one Ti, 0.6 Å from site 3, 10 neighbours at 2.47–3.21 Å and the next at 3.76", "energy_from_the_grain_eV": -0.51, "k_mesh": [4, 3, 2], "energy_eV": -283454.360723818, "stress_GPa": [[-2.9305, 0.1626, 0.0155], [0.1626, 0.1132, 0.0691], [0.0155, 0.0691, -1.3956]], "total_site_moment_bohr_magnetons": 0.0, "start_made_by": "relaxation in the learned potential PET-MAD", "start_angstrom": {"symbols": ["Ti", "Ti", "Ti", "Ti", "Ti", "Ti", "Ti", "Ti", "Ti", "Ti", "Ti", "Ti", "Ti", "Ti", "Ti", "Ti", "Ti", "Ti", "Ti", "Ti", "Ti", "Ti", "Ti", "Ti", "Ti", "Ti", "Ti", "Ti", "Ti", "Ti", "Ti", "Ti", "Ti", "Ti", "Ti", "Ti", "Ti", "Ti", "Ti", "Ti", "Ti", "Ti", "Ti", "Ti", "Ti", "Ti", "Ti", "Ti", "Ti", "Ti", "Ti", "Ti", "Ti", "Ti", "Ti", "Ti", "Ti", "Ti", "Ti", "Ti", "Ti", "Ti", "Ti", "Ti", "Ti", "Ti", "Ti", "Ti", "Ti", "Ti", "Ti", "Ti", "Ti", "Ti", "Ti", "Ti", "Ti", "Ti", "Ti", "Ti", "Ti", "Ti", "Ti", "Ti", "Ti", "Ti", "Se", "Ti", "Ti", "Ti", "Ti", "Ti", "Ti", "Ti", "Ti", "Ti", "Ti", "Ti", "Ti", "Ti", "Ti", "Ti", "Ti", "Ti", "Ti", "Ti", "Ti", "Ti", "Ti", "Ti", "Ti", "Ti"], "cell": [[9.2738, 0.0, 0.0], [0.0, 10.582654, 0.0], [2.086605, -4.938572, 19.524311]], "positions": [[8.179083, 0.0176, 15.139472], [10.324225, 6.326619, 15.118377], [7.501849, 2.908978, 15.78659], [10.338141, -1.380412, 15.477725], [7.864793, 5.677629, 16.477561], [10.220942, 1.25396, 16.433982], [7.932778, -2.03867, 17.167897], [10.045783, 4.103206, 16.858281], [7.881247, 0.788712, 17.971427], [10.211897, -3.675837, 17.780415], [7.833303, 3.631976, 18.584929], [10.187893, -0.838293, 18.400428], [7.893343, -4.101245, 19.335551], [10.198842, 2.015097, 19.105934], [1.150712, 3.65633, 0.450487], [3.424894, 9.786656, 0.284795], [1.158177, 6.540979, 1.1796], [3.542009, 2.068549, 1.030359], [1.104417, 9.364903, 1.931931], [3.474786, 4.927079, 1.559658], [1.300736, 1.616306, 2.699463], [3.439493, 7.731823, 2.361186], [1.165654, 4.468542, 3.13465], [3.414179, 0.02169, 3.116418], [1.053587, 7.218614, 4.024455], [3.805724, 2.823959, 3.728739], [0.915427, -0.442662, 4.657372], [3.154477, 5.693265, 4.405877], [9.269038, 2.711726, 14.134148], [3.12062, -2.674184, 14.461585], [8.834861, 5.342577, 13.513817], [2.004386, 1.049242, 13.686982], [9.492258, -2.433554, 12.855653], [2.258081, 4.124508, 13.372141], [9.096752, 0.45924, 12.222395], [2.277989, 6.539061, 12.06477], [9.292205, 3.39677, 11.476942], [2.348736, -1.19104, 11.861139], [9.182452, 6.105852, 10.541846], [2.17937, 1.695163, 11.021585], [9.256418, -1.638574, 10.191589], [2.257923, 4.500095, 10.040036], [9.180081, 1.2714, 9.420751], [2.169241, 7.37, 9.419092], [9.266326, 4.003348, 8.508615], [2.276094, -0.395173, 9.050156], [9.062188, 6.907362, 7.76545], [2.273788, 2.342386, 8.162021], [9.233278, -0.818317, 7.466521], [2.316898, 5.290356, 7.35233], [9.294034, 1.897023, 6.456784], [1.884991, 8.119274, 6.72047], [9.464853, 4.862814, 5.81969], [2.578761, 0.372756, 6.115092], [8.205581, 8.380907, 5.103643], [2.177462, 3.060912, 5.445453], [3.630139, 0.033547, 15.082934], [5.598267, 6.039865, 14.981164], [2.991553, 2.877157, 15.90742], [5.635803, -1.586885, 15.53641], [3.214279, 5.671138, 16.651995], [5.59033, 1.210911, 16.396627], [3.229984, -2.057148, 17.170172], [5.440872, 4.110224, 17.057413], [3.255025, 0.745622, 17.965875], [5.597185, -3.636778, 17.682813], [3.150369, 3.624032, 18.635131], [5.556943, -0.881907, 18.379158], [3.292253, -4.082646, 19.358172], [5.553444, 2.037899, 19.10349], [5.797553, 3.65469, 0.437557], [8.066825, 9.803444, 0.280357], [5.798561, 6.562359, 1.161349], [8.167777, 2.052483, 1.029171], [5.743297, 9.371219, 1.906903], [8.106494, 4.921614, 1.596753], [5.938073, 1.617361, 2.691236], [8.077055, 7.741868, 2.361077], [5.78733, 4.478337, 3.127613], [8.049177, 0.016421, 3.122781], [5.698595, 7.232664, 4.016763], [8.446625, 2.822193, 3.735914], [5.555002, -0.443553, 4.644581], [7.77989, 5.691571, 4.421487], [4.597555, 2.789882, 14.127605], [7.724083, -2.739871, 14.459123], [4.626052, 5.31419, 12.802413], [6.498803, 0.85452, 13.735011], [4.8312, -2.424628, 12.812765], [6.849238, 3.727963, 12.984815], [4.476731, 0.43307, 12.115397], [6.882272, 6.547843, 12.075055], [4.522526, 3.270139, 11.271556], [6.975851, -1.214857, 11.830227], [4.552279, 6.04876, 10.354094], [6.849851, 1.693884, 11.000603], [4.613194, -1.71384, 10.143626], [6.979619, 4.407501, 10.087061], [4.541139, 1.206085, 9.379555], [6.834865, 7.354583, 9.40251], [4.635559, 3.973253, 8.472479], [6.921551, -0.407555, 9.036857], [4.404478, 6.933698, 7.714812], [6.914412, 2.337039, 8.133902], [4.599262, -0.821178, 7.433262], [6.938436, 5.283753, 7.385377], [4.655072, 1.893322, 6.429972], [6.537975, 8.109866, 6.72144], [4.844302, 4.868736, 5.797759], [7.215665, 0.364697, 6.113976], [3.550356, 8.389083, 5.082441], [6.814419, 3.059571, 5.43698]]}, "relaxed_by_dft_angstrom": {"symbols": ["Ti", "Ti", "Ti", "Ti", "Ti", "Ti", "Ti", "Ti", "Ti", "Ti", "Ti", "Ti", "Ti", "Ti", "Ti", "Ti", "Ti", "Ti", "Ti", "Ti", "Ti", "Ti", "Ti", "Ti", "Ti", "Ti", "Ti", "Ti", "Ti", "Ti", "Ti", "Ti", "Ti", "Ti", "Ti", "Ti", "Ti", "Ti", "Ti", "Ti", "Ti", "Ti", "Ti", "Ti", "Ti", "Ti", "Ti", "Ti", "Ti", "Ti", "Ti", "Ti", "Ti", "Ti", "Ti", "Ti", "Ti", "Ti", "Ti", "Ti", "Ti", "Ti", "Ti", "Ti", "Ti", "Ti", "Ti", "Ti", "Ti", "Ti", "Ti", "Ti", "Ti", "Ti", "Ti", "Ti", "Ti", "Ti", "Ti", "Ti", "Ti", "Ti", "Ti", "Ti", "Ti", "Ti", "Se", "Ti", "Ti", "Ti", "Ti", "Ti", "Ti", "Ti", "Ti", "Ti", "Ti", "Ti", "Ti", "Ti", "Ti", "Ti", "Ti", "Ti", "Ti", "Ti", "Ti", "Ti", "Ti", "Ti", "Ti", "Ti"], "cell": [[9.2738, 0.0, 0.0], [0.0, 10.582654, 0.0], [2.086605, -4.938572, 19.524311]], "positions": [[8.197149, 0.007415, 15.109354], [10.357997, 6.356635, 15.132721], [7.521666, 2.896013, 15.803868], [10.369533, -1.377567, 15.452889], [7.91266, 5.676643, 16.491158], [10.201539, 1.246665, 16.417452], [7.965937, -2.055324, 17.158289], [10.056859, 4.069292, 16.799155], [7.881146, 0.767345, 17.972417], [10.234239, -3.727034, 17.793702], [7.855892, 3.634002, 18.588249], [10.200826, -0.859623, 18.386924], [7.89364, -4.108759, 19.353767], [10.20421, 2.007196, 19.087906], [1.147129, 3.633496, 0.448588], [3.425769, 9.764402, 0.297859], [1.155512, 6.543932, 1.16546], [3.553127, 2.06705, 1.049354], [1.086615, 9.354553, 1.935198], [3.46529, 4.921935, 1.546837], [1.290891, 1.615827, 2.699968], [3.430218, 7.724173, 2.364598], [1.154372, 4.475997, 3.122465], [3.401067, 0.016451, 3.111188], [1.035996, 7.212582, 4.018715], [3.789619, 2.822803, 3.736026], [0.907999, -0.437175, 4.662883], [3.136587, 5.695473, 4.40943], [9.240121, 2.652937, 14.080188], [3.121513, -2.691607, 14.383251], [8.86843, 5.342628, 13.502259], [2.013342, 1.007156, 13.706925], [9.535114, -2.433982, 12.864854], [2.245908, 4.134192, 13.486322], [9.116741, 0.427316, 12.21686], [2.157291, 6.528509, 12.006613], [9.305637, 3.43537, 11.470364], [2.364236, -1.194908, 11.85852], [9.147255, 6.097716, 10.480138], [2.171407, 1.695516, 11.053805], [9.263941, -1.658058, 10.18884], [2.259323, 4.522359, 10.02025], [9.176881, 1.279527, 9.423605], [2.148411, 7.390929, 9.393763], [9.258688, 3.999755, 8.486079], [2.275028, -0.374922, 9.063075], [9.043452, 6.922574, 7.730854], [2.271312, 2.356444, 8.162143], [9.227766, -0.809296, 7.474126], [2.301173, 5.302526, 7.335979], [9.296793, 1.898836, 6.456037], [1.863281, 8.126037, 6.708954], [9.454785, 4.864156, 5.805684], [2.575731, 0.372034, 6.123106], [8.197114, 8.390343, 5.095302], [2.172318, 3.066427, 5.444998], [3.649503, 0.036346, 15.0749], [5.657771, 6.021381, 15.002711], [3.049122, 2.837779, 15.949559], [5.663825, -1.601401, 15.563558], [3.24974, 5.640504, 16.620485], [5.586746, 1.194729, 16.402321], [3.235523, -2.122026, 17.131526], [5.47035, 4.117813, 17.037335], [3.258176, 0.716325, 17.954163], [5.627455, -3.663085, 17.695765], [3.152372, 3.634584, 18.61774], [5.55101, -0.915857, 18.379531], [3.308784, -4.09624, 19.36809], [5.552698, 2.034746, 19.085715], [5.800206, 3.648533, 0.433167], [8.067736, 9.797077, 0.287928], [5.791563, 6.563068, 1.153296], [8.17101, 2.045128, 1.029979], [5.73335, 9.366952, 1.918314], [8.099648, 4.920038, 1.579226], [5.931824, 1.619233, 2.70779], [8.066186, 7.727015, 2.352575], [5.774666, 4.478938, 3.115883], [8.037857, 0.012506, 3.127074], [5.68429, 7.226629, 4.015559], [8.434818, 2.826872, 3.733974], [5.544629, -0.444328, 4.653106], [7.755442, 5.689508, 4.426421], [4.629814, 2.845851, 14.144388], [7.723428, -2.761578, 14.428275], [4.50864, 5.408577, 12.903817], [6.509733, 0.86182, 13.742763], [4.88444, -2.415496, 12.859794], [6.814318, 3.816801, 13.032262], [4.497769, 0.448702, 12.126127], [6.898368, 6.555435, 12.062287], [4.514083, 3.294557, 11.316589], [7.000563, -1.215481, 11.834918], [4.539749, 6.071558, 10.393506], [6.855902, 1.732924, 11.032209], [4.636161, -1.693258, 10.159121], [6.950949, 4.413818, 10.08513], [4.536159, 1.239448, 9.402576], [6.8174, 7.372555, 9.379241], [4.628052, 3.986901, 8.456389], [6.922542, -0.38137, 9.06231], [4.388319, 6.949707, 7.697691], [6.911491, 2.345139, 8.132772], [4.601068, -0.807992, 7.457516], [6.93331, 5.2951, 7.384577], [4.656113, 1.895612, 6.436241], [6.5214, 8.11831, 6.714615], [4.839302, 4.870947, 5.796206], [7.218651, 0.368371, 6.11178], [3.547889, 8.395541, 5.089736], [6.81011, 3.064311, 5.437399]]}}, {"cell": "clean (10-11) twin boundary", "k_mesh": [4, 6, 1], "energy_eV": -210366.14538684112, "stress_GPa": [[1.9174, 0.0083, -0.1148], [0.0083, -0.379, 0.297], [-0.1148, 0.297, -0.4918]], "total_site_moment_bohr_magnetons": 0.0, "start_made_by": "relaxation in the learned potential PET-MAD", "start_angstrom": {"symbols": ["Ti", "Ti", "Ti", "Ti", "Ti", "Ti", "Ti", "Ti", "Ti", "Ti", "Ti", "Ti", "Ti", "Ti", "Ti", "Ti", "Ti", "Ti", "Ti", "Ti", "Ti", "Ti", "Ti", "Ti", "Ti", "Ti", "Ti", "Ti", "Ti", "Ti", "Ti", "Ti", "Ti", "Ti", "Ti", "Ti", "Ti", "Ti", "Ti", "Ti", "Ti", "Ti", "Ti", "Ti", "Ti", "Ti", "Ti", "Ti", "Ti", "Ti", "Ti", "Ti", "Ti", "Ti", "Ti", "Ti", "Ti", "Ti", "Ti", "Ti", "Ti", "Ti", "Ti", "Ti", "Ti", "Ti", "Ti", "Ti", "Ti", "Ti", "Ti", "Ti", "Ti", "Ti", "Ti", "Ti", "Ti", "Ti", "Ti", "Ti", "Ti", "Ti", "Ti", "Ti"], "cell": [[8.8053, -0.0, 0.0], [-1.46755, 5.287906, 0.0], [-0.073378, 0.969449, 31.313173]], "positions": [[3.486124, 5.436102, 23.640529], [3.490704, 1.723911, 25.576501], [2.013436, 4.234139, 25.853377], [0.542851, 2.951038, 27.968863], [3.483304, 5.728514, 27.950425], [2.016021, 4.259084, 30.094539], [0.551189, 1.717879, 30.318815], [3.560421, 4.540173, 1.024664], [2.095589, 1.998968, 1.24894], [0.628306, 0.529538, 3.393053], [3.568759, 3.307015, 3.374616], [2.098174, 2.023913, 5.490102], [3.556006, 4.534141, 5.766978], [0.625486, 0.82195, 7.702949], [2.029194, 2.969499, 23.308551], [0.556047, 1.35005, 21.420337], [3.504996, 4.187497, 21.060325], [2.030999, 2.549173, 19.199311], [2.048123, 5.394744, 18.825165], [3.50841, 3.748591, 16.974285], [2.059592, 1.309107, 16.595718], [2.052018, 4.948945, 14.74776], [0.6032, 2.509461, 14.369194], [2.063487, 0.863308, 12.518314], [2.080611, 3.708879, 12.144168], [0.606614, 2.070555, 10.283154], [3.555563, 4.908002, 9.923141], [2.082416, 3.288553, 8.034928], [6.421224, 5.436102, 23.640529], [6.425804, 1.723911, 25.576501], [4.948536, 4.234139, 25.853377], [3.477951, 2.951038, 27.968863], [6.418404, 5.728514, 27.950425], [4.951121, 4.259084, 30.094539], [3.486289, 1.717879, 30.318815], [6.495521, 4.540173, 1.024664], [5.030689, 1.998968, 1.24894], [3.563406, 0.529538, 3.393053], [6.503859, 3.307015, 3.374616], [5.033274, 2.023913, 5.490102], [6.491106, 4.534141, 5.766978], [3.560586, 0.82195, 7.702949], [4.964294, 2.969499, 23.308551], [3.491147, 1.35005, 21.420337], [6.440096, 4.187497, 21.060325], [4.966099, 2.549173, 19.199311], [4.983223, 5.394744, 18.825165], [6.44351, 3.748591, 16.974285], [4.994692, 1.309107, 16.595718], [4.987118, 4.948945, 14.74776], [3.5383, 2.509461, 14.369194], [4.998587, 0.863308, 12.518314], [5.015711, 3.708879, 12.144168], [3.541714, 2.070555, 10.283154], [6.490663, 4.908002, 9.923141], [5.017516, 3.288553, 8.034928], [0.551024, 5.436102, 23.640529], [0.555604, 1.723911, 25.576501], [-0.921664, 4.234139, 25.853377], [6.413051, 2.951038, 27.968863], [0.548204, 5.728514, 27.950425], [-0.919079, 4.259084, 30.094539], [6.421389, 1.717879, 30.318815], [0.625321, 4.540173, 1.024664], [7.965789, 1.998968, 1.24894], [6.498506, 0.529538, 3.393053], [0.633659, 3.307015, 3.374616], [7.968374, 2.023913, 5.490102], [0.620906, 4.534141, 5.766978], [6.495686, 0.82195, 7.702949], [7.899394, 2.969499, 23.308551], [6.426247, 1.35005, 21.420337], [0.569896, 4.187497, 21.060325], [7.901199, 2.549173, 19.199311], [-0.886977, 5.394744, 18.825165], [0.57331, 3.748591, 16.974285], [7.929792, 1.309107, 16.595718], [-0.883082, 4.948945, 14.74776], [6.4734, 2.509461, 14.369194], [7.933687, 0.863308, 12.518314], [-0.854489, 3.708879, 12.144168], [6.476814, 2.070555, 10.283154], [0.620463, 4.908002, 9.923141], [-0.852684, 3.288553, 8.034928]]}, "relaxed_by_dft_angstrom": {"symbols": ["Ti", "Ti", "Ti", "Ti", "Ti", "Ti", "Ti", "Ti", "Ti", "Ti", "Ti", "Ti", "Ti", "Ti", "Ti", "Ti", "Ti", "Ti", "Ti", "Ti", "Ti", "Ti", "Ti", "Ti", "Ti", "Ti", "Ti", "Ti", "Ti", "Ti", "Ti", "Ti", "Ti", "Ti", "Ti", "Ti", "Ti", "Ti", "Ti", "Ti", "Ti", "Ti", "Ti", "Ti", "Ti", "Ti", "Ti", "Ti", "Ti", "Ti", "Ti", "Ti", "Ti", "Ti", "Ti", "Ti", "Ti", "Ti", "Ti", "Ti", "Ti", "Ti", "Ti", "Ti", "Ti", "Ti", "Ti", "Ti", "Ti", "Ti", "Ti", "Ti", "Ti", "Ti", "Ti", "Ti", "Ti", "Ti", "Ti", "Ti", "Ti", "Ti", "Ti", "Ti"], "cell": [[8.8053, 0.0, 0.0], [-1.46755, 5.287906, 0.0], [-0.073378, 0.969449, 31.313173]], "positions": [[3.495286, 5.414456, 23.63594], [3.494652, 1.707471, 25.536297], [2.023453, 4.215751, 25.852533], [0.554068, 2.956346, 27.962268], [3.489871, 5.748814, 27.931642], [2.02027, 4.261156, 30.074581], [0.552258, 1.728696, 30.354635], [3.559352, 4.529356, 0.988843], [2.09134, 1.996896, 1.268897], [0.621739, 0.509238, 3.411836], [3.557542, 3.301706, 3.381211], [2.088157, 2.042301, 5.490946], [3.552058, 4.550581, 5.807181], [0.616324, 0.843596, 7.707539], [2.031868, 2.946477, 23.2965], [0.565775, 1.336462, 21.414758], [3.506016, 4.17412, 21.056302], [2.039961, 2.541914, 19.194436], [2.046486, 5.387071, 18.822816], [3.515363, 3.746804, 16.9704], [2.055124, 1.305577, 16.597514], [2.056486, 4.952475, 14.745965], [0.596247, 2.511248, 14.373079], [2.065124, 0.870981, 12.520663], [2.071649, 3.716138, 12.149042], [0.605594, 2.083932, 10.287177], [3.545835, 4.92159, 9.92872], [2.079742, 3.311575, 8.046978], [6.430386, 5.414456, 23.63594], [6.429752, 1.707471, 25.536297], [4.958553, 4.215751, 25.852533], [3.489168, 2.956346, 27.962268], [6.424971, 5.748814, 27.931642], [4.95537, 4.261156, 30.074581], [3.487358, 1.728696, 30.354635], [6.494452, 4.529356, 0.988843], [5.02644, 1.996896, 1.268897], [3.556839, 0.509238, 3.411836], [6.492642, 3.301706, 3.381211], [5.023257, 2.042301, 5.490946], [6.487158, 4.550581, 5.807181], [3.551424, 0.843596, 7.707539], [4.966968, 2.946477, 23.2965], [3.500875, 1.336462, 21.414758], [6.441116, 4.17412, 21.056302], [4.975061, 2.541914, 19.194436], [4.981586, 5.387071, 18.822816], [6.450463, 3.746804, 16.9704], [4.990224, 1.305577, 16.597514], [4.991586, 4.952475, 14.745965], [3.531347, 2.511248, 14.373079], [5.000224, 0.870981, 12.520663], [5.006749, 3.716138, 12.149042], [3.540694, 2.083932, 10.287177], [6.480935, 4.92159, 9.92872], [5.014842, 3.311575, 8.046978], [0.560186, 5.414456, 23.63594], [0.559552, 1.707471, 25.536297], [-0.911647, 4.215751, 25.852533], [6.424268, 2.956346, 27.962268], [0.554771, 5.748814, 27.931642], [-0.91483, 4.261156, 30.074581], [6.422458, 1.728696, 30.354635], [0.624252, 4.529356, 0.988843], [7.96154, 1.996896, 1.268897], [6.491939, 0.509238, 3.411836], [0.622442, 3.301706, 3.381211], [7.958357, 2.042301, 5.490946], [0.616958, 4.550581, 5.807181], [6.486524, 0.843596, 7.707539], [7.902068, 2.946477, 23.2965], [6.435975, 1.336462, 21.414758], [0.570916, 4.17412, 21.056302], [7.910161, 2.541914, 19.194436], [-0.888614, 5.387071, 18.822816], [0.580263, 3.746804, 16.9704], [7.925324, 1.305577, 16.597514], [-0.878614, 4.952475, 14.745965], [6.466447, 2.511248, 14.373079], [7.935324, 0.870981, 12.520663], [-0.863451, 3.716138, 12.149042], [6.475794, 2.083932, 10.287177], [0.610735, 4.92159, 9.92872], [-0.855358, 3.311575, 8.046978]]}}, {"cell": "(10-11) twin boundary with one Se", "site": "in place of one Ti, 0.0 Å from site 2, with like sites only 2.94 Å apart, 11 neighbours at 2.65–3.36 Å and the next at 4.00", "energy_from_the_grain_eV": -0.578, "k_mesh": [4, 6, 1], "energy_eV": -213341.65391038495, "stress_GPa": [[1.1627, -0.3246, -0.1341], [-0.3246, 0.3736, 0.3126], [-0.1341, 0.3126, 0.2942]], "total_site_moment_bohr_magnetons": 0.0, "start_made_by": "relaxation in the learned potential PET-MAD", "start_angstrom": {"symbols": ["Ti", "Ti", "Ti", "Ti", "Ti", "Ti", "Ti", "Ti", "Ti", "Ti", "Ti", "Ti", "Ti", "Ti", "Ti", "Ti", "Ti", "Ti", "Ti", "Ti", "Ti", "Ti", "Ti", "Ti", "Ti", "Ti", "Ti", "Ti", "Ti", "Ti", "Ti", "Ti", "Ti", "Ti", "Ti", "Ti", "Ti", "Ti", "Ti", "Ti", "Ti", "Ti", "Ti", "Ti", "Ti", "Ti", "Ti", "Ti", "Ti", "Ti", "Ti", "Ti", "Ti", "Ti", "Ti", "Ti", "Ti", "Ti", "Ti", "Ti", "Ti", "Ti", "Ti", "Ti", "Ti", "Ti", "Se", "Ti", "Ti", "Ti", "Ti", "Ti", "Ti", "Ti", "Ti", "Ti", "Ti", "Ti", "Ti", "Ti", "Ti", "Ti", "Ti", "Ti"], "cell": [[8.8053, 0.0, 0.0], [-1.46755, 5.287906, 0.0], [-0.073378, 0.969449, 31.313173]], "positions": [[3.491414, 5.439952, 23.650158], [3.504786, 1.726549, 25.579472], [2.031531, 4.23781, 25.881296], [0.558827, 2.977853, 28.022507], [3.477455, 5.77189, 28.022289], [1.989267, 4.257244, 30.167575], [0.558211, 1.751477, 30.445466], [3.611412, 4.479519, 0.939827], [2.163571, 2.013797, 1.506847], [0.651159, 0.451207, 3.413972], [3.846359, 3.180492, 3.38512], [2.159759, 2.06371, 5.271407], [3.592259, 4.499317, 5.865054], [0.613572, 0.860576, 7.641911], [2.027229, 2.968544, 23.322494], [0.563548, 1.360272, 21.42366], [3.500219, 4.19643, 21.069077], [2.03409, 2.566451, 19.194828], [2.036397, 5.408041, 18.82759], [3.505566, 3.769549, 16.960348], [2.041808, 1.324463, 16.593469], [2.042146, 4.973096, 14.726863], [0.580485, 2.527384, 14.361161], [2.04494, 0.888432, 12.487784], [2.049938, 3.731699, 12.125403], [0.590043, 2.097322, 10.24333], [3.507916, 4.936016, 9.875017], [2.031512, 3.313139, 7.961895], [6.434059, 5.437529, 23.659552], [6.422088, 1.732629, 25.550326], [4.951072, 4.249225, 25.891978], [3.471131, 2.97489, 27.999039], [6.438691, 5.770422, 27.972538], [4.975851, 4.24008, 30.077315], [3.473636, 1.750945, 30.439392], [6.452004, 4.488142, 0.975276], [5.083157, 1.92916, 1.326222], [3.598704, 0.183906, 3.44574], [6.69804, 3.278181, 3.403133], [5.083893, 1.975115, 5.454004], [6.434146, 4.494845, 5.863474], [3.526198, 0.86127, 7.630057], [4.960851, 2.969812, 23.325532], [3.497741, 1.362632, 21.424351], [6.433907, 4.196294, 21.071963], [4.970255, 2.565934, 19.193873], [4.972325, 5.407897, 18.827486], [6.441043, 3.768691, 16.958167], [4.976491, 1.325065, 16.590301], [4.976607, 4.971685, 14.724287], [3.513631, 2.529161, 14.355563], [4.977302, 0.885921, 12.490493], [4.981747, 3.73545, 12.111401], [3.503447, 2.092733, 10.247026], [6.471505, 4.935053, 9.899799], [4.996487, 3.291393, 8.059914], [0.558795, 5.441953, 23.661736], [0.558581, 1.728661, 25.586729], [-0.910097, 4.239025, 25.880932], [6.431963, 2.970472, 27.970368], [0.564087, 5.768117, 27.972759], [-0.905333, 4.280956, 30.114387], [6.460957, 1.747275, 30.384258], [0.583309, 4.534113, 1.049975], [8.004586, 1.955493, 1.317852], [6.499687, 0.41372, 3.432666], [0.560083, 3.19687, 3.404958], [8.011468, 1.985485, 5.460481], [0.536702, 4.556257, 5.769087], [6.500625, 0.856408, 7.691545], [7.905335, 2.968335, 23.32025], [6.432959, 1.362599, 21.427858], [0.56582, 4.196083, 21.073219], [7.90374, 2.565665, 19.195056], [-0.899182, 5.407214, 18.826563], [0.571494, 3.768329, 16.962902], [7.910517, 1.324206, 16.58935], [-0.889453, 4.971109, 14.728149], [6.446673, 2.529784, 14.349552], [7.925143, 0.885894, 12.500801], [-0.877757, 3.730843, 12.123476], [6.461137, 2.086518, 10.27915], [0.598474, 4.93512, 9.881017], [-0.877227, 3.320916, 8.018919]]}, "relaxed_by_dft_angstrom": {"symbols": ["Ti", "Ti", "Ti", "Ti", "Ti", "Ti", "Ti", "Ti", "Ti", "Ti", "Ti", "Ti", "Ti", "Ti", "Ti", "Ti", "Ti", "Ti", "Ti", "Ti", "Ti", "Ti", "Ti", "Ti", "Ti", "Ti", "Ti", "Ti", "Ti", "Ti", "Ti", "Ti", "Ti", "Ti", "Ti", "Ti", "Ti", "Ti", "Ti", "Ti", "Ti", "Ti", "Ti", "Ti", "Ti", "Ti", "Ti", "Ti", "Ti", "Ti", "Ti", "Ti", "Ti", "Ti", "Ti", "Ti", "Ti", "Ti", "Ti", "Ti", "Ti", "Ti", "Ti", "Ti", "Ti", "Ti", "Se", "Ti", "Ti", "Ti", "Ti", "Ti", "Ti", "Ti", "Ti", "Ti", "Ti", "Ti", "Ti", "Ti", "Ti", "Ti", "Ti", "Ti"], "cell": [[8.8053, 0.0, 0.0], [-1.46755, 5.287906, 0.0], [-0.073378, 0.969449, 31.313173]], "positions": [[3.484094, 5.425135, 23.649039], [3.50013, 1.716396, 25.580081], [2.025416, 4.221048, 25.871278], [0.541534, 2.965983, 28.014408], [3.439315, 5.753669, 28.043797], [1.939069, 4.237382, 30.21434], [0.522445, 1.714095, 30.374564], [3.61095, 4.463165, 0.958042], [2.23355, 2.094297, 1.598839], [0.588161, 0.526548, 3.41691], [3.97488, 3.212959, 3.388596], [2.238436, 2.123239, 5.192148], [3.597244, 4.496909, 5.844202], [0.576884, 0.866008, 7.692264], [2.029037, 2.950007, 23.316513], [0.562592, 1.343286, 21.424371], [3.506926, 4.180755, 21.070022], [2.036995, 2.554568, 19.20011], [2.039165, 5.395377, 18.829153], [3.510053, 3.761107, 16.963142], [2.041203, 1.317788, 16.599508], [2.041722, 4.973323, 14.734708], [0.582896, 2.524712, 14.364775], [2.040879, 0.891625, 12.487303], [2.044152, 3.732682, 12.141772], [0.583264, 2.110605, 10.259202], [3.490909, 4.938409, 9.867732], [2.017906, 3.31622, 7.925187], [6.433274, 5.421027, 23.659969], [6.41608, 1.718375, 25.550355], [4.936458, 4.232037, 25.907162], [3.444204, 2.963647, 28.008942], [6.422226, 5.750742, 27.976795], [4.933878, 4.238331, 30.075723], [3.473902, 1.724408, 30.429693], [6.427007, 4.458345, 0.970242], [5.101698, 1.911933, 1.297559], [3.617987, 0.202335, 3.406155], [6.765023, 3.258944, 3.382519], [5.105205, 1.973282, 5.469], [6.424978, 4.502283, 5.81623], [3.551788, 0.853999, 7.646602], [4.959533, 2.957963, 23.332178], [3.501846, 1.346444, 21.425851], [6.43601, 4.180087, 21.072278], [4.972478, 2.553038, 19.195166], [4.97594, 5.396292, 18.833698], [6.442531, 3.762237, 16.96295], [4.979958, 1.317494, 16.596583], [4.972362, 4.969061, 14.723949], [3.510568, 2.526164, 14.358558], [4.973107, 0.889811, 12.484656], [4.98248, 3.733327, 12.113379], [3.49236, 2.112604, 10.241676], [6.461103, 4.938126, 9.926276], [4.99317, 3.315818, 8.051466], [0.55521, 5.424778, 23.665936], [0.552594, 1.720281, 25.579532], [-0.926668, 4.22498, 25.885623], [6.410378, 2.941282, 27.973435], [0.552303, 5.751505, 27.965374], [-0.936444, 4.266535, 30.115815], [6.439975, 1.741396, 30.374553], [0.485184, 4.628764, 1.049887], [8.105504, 1.927058, 1.246864], [6.558459, 0.470593, 3.410678], [0.61125, 3.262931, 3.398029], [8.089089, 2.004151, 5.523668], [0.498992, 4.647689, 5.77677], [6.503863, 0.866701, 7.694377], [7.907399, 2.951239, 23.321105], [6.432602, 1.348337, 21.433323], [0.569259, 4.180098, 21.076635], [7.908212, 2.552919, 19.196695], [-0.893712, 5.394991, 18.829233], [0.573124, 3.760229, 16.96415], [7.911109, 1.317514, 16.589356], [-0.886701, 4.966974, 14.729714], [6.440281, 2.527183, 14.358775], [7.916781, 0.896554, 12.510803], [-0.888524, 3.735693, 12.122429], [6.450842, 2.091298, 10.270576], [0.609388, 4.937987, 9.880296], [-0.902192, 3.348597, 8.026768]]}}, {"cell": "(10-11) twin boundary with one Se", "site": "in place of one Ti, 0.5 Å from site 3, with like sites only 2.87 Å apart, 10 neighbours at 2.54–3.28 Å and the next at 3.77", "energy_from_the_grain_eV": -0.549, "k_mesh": [4, 6, 1], "energy_eV": -213341.64433807082, "stress_GPa": [[2.2807, 0.2164, -0.0861], [0.2164, -0.0311, -0.1567], [-0.0861, -0.1567, -0.6728]], "total_site_moment_bohr_magnetons": 0.0, "start_made_by": "relaxation in the learned potential PET-MAD", "start_angstrom": {"symbols": ["Ti", "Ti", "Ti", "Ti", "Ti", "Ti", "Ti", "Ti", "Ti", "Ti", "Ti", "Ti", "Ti", "Ti", "Ti", "Ti", "Ti", "Ti", "Ti", "Ti", "Ti", "Ti", "Ti", "Ti", "Ti", "Ti", "Ti", "Ti", "Ti", "Ti", "Ti", "Ti", "Ti", "Ti", "Ti", "Se", "Ti", "Ti", "Ti", "Ti", "Ti", "Ti", "Ti", "Ti", "Ti", "Ti", "Ti", "Ti", "Ti", "Ti", "Ti", "Ti", "Ti", "Ti", "Ti", "Ti", "Ti", "Ti", "Ti", "Ti", "Ti", "Ti", "Ti", "Ti", "Ti", "Ti", "Ti", "Ti", "Ti", "Ti", "Ti", "Ti", "Ti", "Ti", "Ti", "Ti", "Ti", "Ti", "Ti", "Ti", "Ti", "Ti", "Ti", "Ti"], "cell": [[8.8053, 0.0, 0.0], [-1.46755, 5.287906, 0.0], [-0.073378, 0.969449, 31.313173]], "positions": [[3.476465, 5.361562, 23.636903], [3.478961, 1.634259, 25.549051], [2.010155, 4.14222, 25.862377], [0.533044, 2.892964, 27.948481], [3.503032, 5.639213, 27.928914], [2.020368, 4.189358, 30.014542], [0.607922, 1.650721, 30.319429], [3.839331, 4.604351, 1.169058], [2.010295, 2.139194, 1.302969], [0.787916, 0.583183, 3.609232], [3.654552, 3.265581, 3.436425], [2.156011, 2.14779, 5.536921], [3.574855, 4.664864, 5.822237], [0.616248, 0.931846, 7.696541], [2.028517, 2.894693, 23.304806], [0.560846, 1.301584, 21.413607], [3.501198, 4.142974, 21.062225], [2.036751, 2.528877, 19.192317], [2.049808, 5.375207, 18.826044], [3.516841, 3.753137, 16.971233], [2.062657, 1.313453, 16.60302], [2.063522, 4.976986, 14.753679], [0.609302, 2.538287, 14.382719], [2.074214, 0.912902, 12.52933], [2.086525, 3.764823, 12.161705], [0.626044, 2.143676, 10.298444], [3.579272, 4.981898, 9.95952], [2.1266, 3.371276, 8.087863], [6.416536, 5.362975, 23.627959], [6.414159, 1.632724, 25.506897], [4.937958, 4.138484, 25.865625], [3.446886, 2.795379, 28.04723], [6.427124, 5.699863, 27.867962], [4.893305, 4.131039, 29.95275], [3.462628, 1.640631, 30.625522], [6.457678, 4.305107, 0.473687], [5.073252, 2.008855, 1.287793], [3.552655, 0.430471, 3.23677], [6.470149, 3.771616, 3.031957], [4.958937, 2.159623, 5.543716], [6.507475, 4.586112, 5.79443], [3.603586, 0.916955, 7.778849], [4.953912, 2.894172, 23.302491], [3.493918, 1.306871, 21.409563], [6.432358, 4.143613, 21.053939], [4.969712, 2.530423, 19.192771], [4.980877, 5.376463, 18.827741], [6.453394, 3.753209, 16.978553], [4.997406, 1.313711, 16.603742], [5.001235, 4.977743, 14.75671], [3.544332, 2.538556, 14.37878], [5.022844, 0.914345, 12.538687], [5.035631, 3.760244, 12.169976], [3.56734, 2.144324, 10.329579], [6.503903, 4.991999, 9.942786], [5.037893, 3.407739, 8.060699], [0.557157, 5.362176, 23.629136], [0.553232, 1.641483, 25.508711], [-0.92624, 4.153223, 25.809182], [6.422359, 2.916119, 27.922483], [0.490087, 5.646962, 27.936529], [-0.88417, 4.035058, 30.115287], [6.354961, 1.657534, 30.274823], [0.292592, 4.589773, 1.17244], [8.000372, 1.47585, 1.4256], [6.338914, 0.864554, 3.546238], [0.527422, 3.315761, 3.43463], [7.992604, 2.15943, 5.506657], [0.686001, 4.627705, 5.916627], [6.524541, 0.940118, 7.684303], [7.89292, 2.89933, 23.272552], [6.422638, 1.303766, 21.41452], [0.572808, 4.143795, 21.054867], [7.907095, 2.527819, 19.200276], [-0.886033, 5.375153, 18.828251], [0.580274, 3.752914, 16.974222], [7.934462, 1.312617, 16.608882], [-0.872541, 4.978458, 14.750336], [6.482952, 2.537579, 14.390782], [7.945502, 0.918109, 12.527691], [-0.846315, 3.762869, 12.157061], [6.489647, 2.149403, 10.284815], [0.631754, 4.985725, 9.933063], [-0.838865, 3.390412, 8.061218]]}, "relaxed_by_dft_angstrom": {"symbols": ["Ti", "Ti", "Ti", "Ti", "Ti", "Ti", "Ti", "Ti", "Ti", "Ti", "Ti", "Ti", "Ti", "Ti", "Ti", "Ti", "Ti", "Ti", "Ti", "Ti", "Ti", "Ti", "Ti", "Ti", "Ti", "Ti", "Ti", "Ti", "Ti", "Ti", "Ti", "Ti", "Ti", "Ti", "Ti", "Se", "Ti", "Ti", "Ti", "Ti", "Ti", "Ti", "Ti", "Ti", "Ti", "Ti", "Ti", "Ti", "Ti", "Ti", "Ti", "Ti", "Ti", "Ti", "Ti", "Ti", "Ti", "Ti", "Ti", "Ti", "Ti", "Ti", "Ti", "Ti", "Ti", "Ti", "Ti", "Ti", "Ti", "Ti", "Ti", "Ti", "Ti", "Ti", "Ti", "Ti", "Ti", "Ti", "Ti", "Ti", "Ti", "Ti", "Ti", "Ti"], "cell": [[8.8053, 0.0, 0.0], [-1.46755, 5.287906, 0.0], [-0.073378, 0.969449, 31.313173]], "positions": [[3.490351, 5.342345, 23.640773], [3.495298, 1.639593, 25.541282], [2.027991, 4.140314, 25.87803], [0.538052, 2.884485, 27.96408], [3.536444, 5.63024, 27.898644], [2.06111, 4.171207, 29.99454], [0.60415, 1.64537, 30.304665], [3.808825, 4.639152, 1.217783], [1.992489, 2.183677, 1.274126], [0.735047, 0.633461, 3.582539], [3.622828, 3.307848, 3.428891], [2.127729, 2.167298, 5.501837], [3.559701, 4.681722, 5.807628], [0.582052, 0.915833, 7.711244], [2.034754, 2.88705, 23.310832], [0.570408, 1.290224, 21.415743], [3.506708, 4.132445, 21.062297], [2.044115, 2.519355, 19.194756], [2.052275, 5.364875, 18.826982], [3.522436, 3.747165, 16.969836], [2.061242, 1.30803, 16.608121], [2.063964, 4.977439, 14.757779], [0.610774, 2.535549, 14.381032], [2.06948, 0.909641, 12.519236], [2.081714, 3.762582, 12.173715], [0.62485, 2.152481, 10.298464], [3.545583, 4.98157, 9.956593], [2.112762, 3.357666, 8.062518], [6.433567, 5.35076, 23.625105], [6.43692, 1.614021, 25.513583], [4.963401, 4.12024, 25.847542], [3.498227, 2.78968, 28.030246], [6.445507, 5.646846, 27.862359], [4.919987, 4.096618, 29.997271], [3.465584, 1.598559, 30.573858], [6.469199, 4.334723, 0.565664], [4.994758, 2.004909, 1.287642], [3.524612, 0.509359, 3.290592], [6.43038, 3.821863, 3.057462], [4.916143, 2.154316, 5.552224], [6.501584, 4.537762, 5.779353], [3.59667, 0.913924, 7.779244], [4.969357, 2.882057, 23.294702], [3.501412, 1.293249, 21.412485], [6.441455, 4.129531, 21.051908], [4.974453, 2.518926, 19.195262], [4.983844, 5.366948, 18.829152], [6.458026, 3.747277, 16.981347], [4.999555, 1.308816, 16.60593], [4.998067, 4.973292, 14.753197], [3.537149, 2.534284, 14.37641], [5.021327, 0.918462, 12.535117], [5.031811, 3.762234, 12.161895], [3.556757, 2.15127, 10.3251], [6.500169, 4.987822, 9.960473], [5.020765, 3.42146, 8.0737], [0.567117, 5.350475, 23.638064], [0.560371, 1.640604, 25.521736], [-0.908856, 4.146051, 25.81056], [6.462691, 2.878896, 27.921387], [0.503853, 5.654987, 27.900639], [-0.845657, 4.067601, 30.142811], [6.386535, 1.622177, 30.232282], [0.343952, 4.647475, 1.211637], [7.968219, 1.542752, 1.396216], [6.346221, 0.931435, 3.534267], [0.498246, 3.346966, 3.444415], [8.005879, 2.118987, 5.529753], [0.657556, 4.653366, 5.893937], [6.508769, 0.948828, 7.67362], [7.902689, 2.8891, 23.277784], [6.435764, 1.287956, 21.414872], [0.579135, 4.132661, 21.06085], [7.915917, 2.518868, 19.198376], [-0.880714, 5.365644, 18.831402], [0.581947, 3.74675, 16.972241], [7.933855, 1.305336, 16.60601], [-0.868135, 4.976648, 14.74774], [6.477343, 2.536067, 14.396335], [7.942157, 0.921176, 12.533208], [-0.861624, 3.759037, 12.152675], [6.481616, 2.139233, 10.277049], [0.629536, 4.989003, 9.920364], [-0.843739, 3.38791, 8.064918]]}}, {"cell": "(10-11) twin boundary with one Se", "site": "in place of one Ti, 0.4 Å from site 4, with like sites only 2.94 Å apart, 9 neighbours at 2.55–2.84 Å and the next at 3.28", "energy_from_the_grain_eV": -0.508, "k_mesh": [4, 6, 1], "energy_eV": -213341.6005421766, "stress_GPa": [[2.4651, 0.2567, -0.1056], [0.2567, 0.0523, 0.6864], [-0.1056, 0.6864, -0.8572]], "total_site_moment_bohr_magnetons": 0.0, "start_made_by": "relaxation in the learned potential PET-MAD", "start_angstrom": {"symbols": ["Ti", "Ti", "Ti", "Ti", "Ti", "Ti", "Ti", "Ti", "Ti", "Ti", "Ti", "Ti", "Ti", "Ti", "Ti", "Ti", "Ti", "Ti", "Ti", "Ti", "Ti", "Ti", "Ti", "Ti", "Ti", "Ti", "Ti", "Ti", "Ti", "Ti", "Ti", "Ti", "Ti", "Ti", "Ti", "Ti", "Ti", "Ti", "Ti", "Ti", "Ti", "Ti", "Ti", "Ti", "Ti", "Ti", "Ti", "Ti", "Ti", "Ti", "Ti", "Ti", "Ti", "Ti", "Ti", "Ti", "Ti", "Se", "Ti", "Ti", "Ti", "Ti", "Ti", "Ti", "Ti", "Ti", "Ti", "Ti", "Ti", "Ti", "Ti", "Ti", "Ti", "Ti", "Ti", "Ti", "Ti", "Ti", "Ti", "Ti", "Ti", "Ti", "Ti", "Ti"], "cell": [[8.8053, 0.0, 0.0], [-1.46755, 5.287906, 0.0], [-0.073378, 0.969449, 31.313173]], "positions": [[3.523186, 5.535466, 23.818659], [3.219587, 1.604686, 25.732437], [2.003381, 4.187722, 25.851161], [0.595192, 2.453545, 27.595403], [3.499587, 5.844714, 27.774017], [2.09788, 4.139385, 30.152659], [0.538265, 1.722641, 30.348041], [3.513922, 4.462407, 1.060258], [2.080421, 1.891879, 1.297453], [0.608811, 0.452555, 3.452239], [3.535935, 3.241128, 3.417403], [2.072333, 2.011548, 5.501851], [3.546983, 4.512302, 5.840944], [0.604671, 0.830619, 7.708343], [2.088423, 3.054271, 23.19442], [0.575932, 1.39847, 21.32533], [3.551124, 4.269766, 21.130951], [2.080809, 2.622134, 19.203116], [2.069988, 5.461368, 18.82108], [3.53498, 3.802324, 16.967945], [2.066904, 1.360519, 16.593613], [2.066726, 4.990993, 14.748663], [0.599943, 2.549735, 14.368879], [2.06649, 0.89176, 12.52661], [2.068617, 3.737988, 12.148159], [0.600057, 2.088776, 10.294586], [3.536943, 4.927176, 9.927386], [2.067371, 3.296802, 8.062305], [6.426397, 5.489899, 23.597908], [6.750069, 1.637241, 25.723217], [5.028348, 4.070323, 25.893001], [3.385847, 3.014673, 28.009667], [6.260012, 5.652772, 28.123313], [4.897734, 4.133728, 30.100796], [3.462982, 1.606986, 30.362716], [6.506321, 4.449096, 0.973607], [4.986265, 1.938458, 1.301519], [3.544525, 0.449555, 3.450065], [6.473592, 3.255242, 3.389237], [5.017211, 2.003486, 5.50137], [6.465851, 4.518674, 5.818777], [3.537168, 0.832892, 7.711134], [4.967441, 3.024412, 23.291842], [3.535885, 1.414233, 21.420027], [6.469033, 4.245663, 21.063638], [4.993683, 2.616828, 19.205996], [4.992196, 5.457131, 18.837817], [6.456222, 3.800379, 16.964194], [5.002308, 1.358722, 16.60506], [4.994852, 4.99061, 14.739711], [3.534553, 2.548487, 14.370338], [5.000366, 0.892088, 12.520808], [5.001672, 3.73891, 12.144607], [3.53631, 2.087703, 10.294977], [6.475021, 4.927194, 9.932075], [5.009162, 3.296446, 8.061465], [0.6028, 5.493379, 23.540624], [0.596921, 1.913301, 25.05704], [-0.9274, 4.712336, 25.982683], [6.548237, 2.936764, 28.005694], [0.731235, 5.341287, 28.07995], [-0.955453, 4.164587, 30.097365], [6.370952, 1.638933, 30.454495], [0.591498, 4.430654, 0.962262], [7.954995, 1.917007, 1.285495], [6.47611, 0.455698, 3.414289], [0.606964, 3.251514, 3.375972], [7.938184, 2.014515, 5.491176], [0.606609, 4.514572, 5.815986], [6.478933, 0.831547, 7.718776], [7.906135, 3.133232, 23.320221], [6.476946, 1.427295, 21.439608], [0.572889, 4.238016, 21.023904], [7.925755, 2.601816, 19.157134], [-0.876453, 5.454567, 18.780808], [0.602511, 3.798434, 16.972595], [7.923252, 1.356623, 16.576241], [-0.868394, 4.988426, 14.752566], [6.462957, 2.549075, 14.366213], [7.938056, 0.892261, 12.528405], [-0.866922, 3.738407, 12.150465], [6.473567, 2.088207, 10.298014], [0.601256, 4.928325, 9.930889], [-0.863141, 3.298566, 8.056244]]}, "relaxed_by_dft_angstrom": {"symbols": ["Ti", "Ti", "Ti", "Ti", "Ti", "Ti", "Ti", "Ti", "Ti", "Ti", "Ti", "Ti", "Ti", "Ti", "Ti", "Ti", "Ti", "Ti", "Ti", "Ti", "Ti", "Ti", "Ti", "Ti", "Ti", "Ti", "Ti", "Ti", "Ti", "Ti", "Ti", "Ti", "Ti", "Ti", "Ti", "Ti", "Ti", "Ti", "Ti", "Ti", "Ti", "Ti", "Ti", "Ti", "Ti", "Ti", "Ti", "Ti", "Ti", "Ti", "Ti", "Ti", "Ti", "Ti", "Ti", "Ti", "Ti", "Se", "Ti", "Ti", "Ti", "Ti", "Ti", "Ti", "Ti", "Ti", "Ti", "Ti", "Ti", "Ti", "Ti", "Ti", "Ti", "Ti", "Ti", "Ti", "Ti", "Ti", "Ti", "Ti", "Ti", "Ti", "Ti", "Ti"], "cell": [[8.8053, 0.0, 0.0], [-1.46755, 5.287906, 0.0], [-0.073378, 0.969449, 31.313173]], "positions": [[3.512431, 5.575558, 23.835021], [3.241957, 1.566354, 25.790053], [2.059465, 4.19334, 25.862647], [0.628813, 2.387367, 27.637138], [3.526779, 5.742918, 27.826239], [2.142103, 4.151351, 30.165749], [0.524251, 1.79085, 30.349008], [3.520013, 4.491755, 1.058203], [2.098729, 1.900068, 1.310793], [0.600385, 0.475875, 3.450601], [3.534121, 3.254044, 3.408955], [2.070069, 2.024165, 5.495584], [3.543231, 4.53024, 5.832451], [0.60316, 0.840655, 7.706035], [2.076924, 3.076156, 23.225972], [0.559824, 1.427445, 21.334654], [3.513557, 4.291183, 21.128513], [2.071597, 2.612981, 19.183768], [2.073365, 5.460516, 18.814047], [3.527246, 3.796892, 16.955826], [2.057746, 1.359277, 16.586548], [2.066327, 4.995521, 14.745234], [0.603611, 2.553183, 14.367799], [2.065146, 0.898057, 12.52226], [2.067251, 3.74391, 12.145855], [0.600766, 2.09627, 10.290427], [3.535582, 4.935655, 9.922222], [2.066441, 3.308301, 8.055446], [6.413861, 5.461773, 23.568837], [6.730163, 1.572946, 25.767674], [5.059448, 4.002794, 25.86386], [3.426179, 2.954496, 28.013661], [6.296513, 5.597891, 28.129064], [4.913313, 4.138909, 30.099516], [3.467023, 1.579462, 30.333354], [6.520704, 4.474327, 0.9937], [4.980332, 1.969893, 1.295247], [3.549044, 0.465609, 3.449738], [6.473879, 3.270468, 3.392819], [5.009833, 2.022494, 5.502298], [6.468709, 4.533182, 5.819873], [3.533082, 0.84145, 7.708053], [4.93448, 3.046745, 23.253533], [3.491757, 1.414619, 21.397117], [6.490202, 4.244317, 21.042714], [4.977137, 2.616011, 19.214048], [4.979349, 5.448976, 18.824663], [6.455462, 3.802993, 16.961753], [5.003545, 1.359144, 16.60483], [4.991, 4.995562, 14.73703], [3.537313, 2.551748, 14.361376], [5.000839, 0.897182, 12.514042], [5.003994, 3.745417, 12.142016], [3.536027, 2.097143, 10.292096], [6.472125, 4.936458, 9.929733], [5.007515, 3.307019, 8.058568], [0.585516, 5.481098, 23.501309], [0.593707, 1.870164, 25.138351], [-0.911994, 4.653774, 25.990194], [6.566395, 2.906979, 28.027708], [0.733712, 5.276286, 28.089254], [-0.958916, 4.238263, 30.115023], [6.393366, 1.636578, 30.435953], [0.603991, 4.427809, 0.95313], [7.933524, 1.943705, 1.278544], [6.469947, 0.471937, 3.424383], [0.601276, 3.274597, 3.374893], [7.936659, 2.027759, 5.493101], [0.602854, 4.528525, 5.812385], [6.475725, 0.84228, 7.715074], [7.863392, 3.089489, 23.357633], [6.483427, 1.399388, 21.413488], [0.547859, 4.259738, 20.982648], [7.915067, 2.598685, 19.139791], [-0.885779, 5.456276, 18.794721], [0.591779, 3.802256, 16.971277], [7.928295, 1.358368, 16.566016], [-0.870281, 4.989544, 14.742206], [6.458839, 2.553575, 14.36309], [7.938203, 0.899768, 12.526203], [-0.866477, 3.744494, 12.143476], [6.47198, 2.096331, 10.294757], [0.602936, 4.936805, 9.929138], [-0.864234, 3.31047, 8.0559]]}}, {"cell": "clean Σ7(0001) twist boundary", "k_mesh": [5, 5, 1], "energy_eV": -210364.32520815844, "stress_GPa": [[0.4088, 0.0046, 0.0438], [0.0046, 0.4026, -0.0083], [0.0438, -0.0083, -0.0734]], "total_site_moment_bohr_magnetons": 0.0, "start_made_by": "relaxation in the learned potential PET-MAD", "start_angstrom": {"symbols": ["Ti", "Ti", "Ti", "Ti", "Ti", "Ti", "Ti", "Ti", "Ti", "Ti", "Ti", "Ti", "Ti", "Ti", "Ti", "Ti", "Ti", "Ti", "Ti", "Ti", "Ti", "Ti", "Ti", "Ti", "Ti", "Ti", "Ti", "Ti", "Ti", "Ti", "Ti", "Ti", "Ti", "Ti", "Ti", "Ti", "Ti", "Ti", "Ti", "Ti", "Ti", "Ti", "Ti", "Ti", "Ti", "Ti", "Ti", "Ti", "Ti", "Ti", "Ti", "Ti", "Ti", "Ti", "Ti", "Ti", "Ti", "Ti", "Ti", "Ti", "Ti", "Ti", "Ti", "Ti", "Ti", "Ti", "Ti", "Ti", "Ti", "Ti", "Ti", "Ti", "Ti", "Ti", "Ti", "Ti", "Ti", "Ti", "Ti", "Ti", "Ti", "Ti", "Ti", "Ti"], "cell": [[7.33775, 2.541871, 0.0], [1.46755, 7.625613, 0.0], [-0.807153, 4.109358, 27.962689]], "positions": [[0.026623, 4.550749, 22.176398], [5.825414, 6.242931, 24.492771], [1.443164, 7.153359, 22.154396], [-0.039264, 6.23098, 24.472934], [2.839313, 9.519885, 22.172895], [1.373653, 8.772107, 24.494245], [2.772875, 4.527202, 22.146873], [2.87773, 11.276286, 24.491378], [4.385766, 6.988224, 22.151148], [2.867953, 6.221687, 24.470263], [5.801226, 9.612466, 22.259482], [4.328165, 8.735731, 24.47146], [7.204472, 12.22364, 22.175711], [5.783534, 11.327519, 24.471704], [-0.05712, 4.52746, 26.816563], [8.087363, 9.731562, 1.180415], [1.414667, 7.071048, 26.822029], [0.752149, 2.10999, 1.174958], [2.874695, 9.606024, 26.821847], [2.220345, 4.650887, 1.187647], [4.339095, 12.153985, 26.8162], [3.68633, 7.198532, 1.180938], [4.343913, 7.060491, 26.81604], [3.691148, 2.105037, 1.180778], [5.809898, 9.608135, 26.809331], [5.155548, 4.652999, 1.175131], [7.278094, 12.149033, 26.82202], [6.615577, 7.187975, 1.174949], [2.20483, 8.016091, 3.504207], [8.003621, 9.708273, 5.82058], [2.246709, 2.931503, 3.525274], [0.825771, 2.035382, 5.821267], [3.702078, 5.523291, 3.525518], [2.229017, 4.646557, 5.737496], [5.16229, 8.037336, 3.526715], [3.644477, 7.270799, 5.84583], [5.152513, 2.982736, 3.5056], [5.257368, 9.73182, 5.850105], [6.65659, 5.486916, 3.502733], [5.19093, 4.739137, 5.824083], [8.069507, 8.028043, 3.524044], [6.587079, 7.105664, 5.842582], [1.187914, 5.883676, 19.805427], [6.852117, 8.249996, 17.506863], [4.00826, 4.930708, 19.802612], [2.271343, 4.645324, 17.484077], [0.864103, 8.848567, 19.831449], [6.462654, 11.196822, 17.506618], [3.422934, 7.851151, 19.801925], [1.804136, 7.528878, 17.486944], [6.150036, 6.64869, 19.827175], [4.536603, 6.490963, 17.485551], [3.073543, 10.793614, 19.823926], [-0.062819, 2.831692, 17.508059], [5.809677, 9.610839, 19.71884], [4.107738, 9.386911, 17.505388], [1.18703, 5.976793, 15.156475], [6.843214, 8.282229, 12.840503], [3.912207, 4.888755, 15.156302], [2.230226, 4.648986, 12.827987], [8.110665, 11.428146, 15.162122], [6.428339, 11.178031, 12.840684], [3.492051, 7.798444, 15.161759], [1.814521, 7.558761, 12.834696], [6.215722, 6.700261, 15.162282], [4.538192, 6.460579, 12.835219], [1.601905, 3.080992, 15.156294], [-0.080422, 2.830876, 12.834856], [5.800017, 9.610037, 15.168991], [4.118037, 9.370268, 12.840676], [1.178126, 6.009026, 10.490115], [6.842329, 8.375347, 8.191551], [3.922505, 4.872112, 10.49159], [2.220566, 4.648183, 8.278138], [8.093062, 11.42733, 10.488919], [4.9567, 3.465408, 8.173052], [3.493641, 7.768059, 10.511427], [1.880207, 7.610332, 8.169803], [6.226108, 6.730145, 10.510034], [4.607309, 6.407872, 8.195053], [1.567589, 3.0622, 10.49036], [7.16614, 5.410455, 8.165529], [5.7589, 9.613698, 10.512901], [4.021983, 9.328314, 8.194366]]}, "relaxed_by_dft_angstrom": {"symbols": ["Ti", "Ti", "Ti", "Ti", "Ti", "Ti", "Ti", "Ti", "Ti", "Ti", "Ti", "Ti", "Ti", "Ti", "Ti", "Ti", "Ti", "Ti", "Ti", "Ti", "Ti", "Ti", "Ti", "Ti", "Ti", "Ti", "Ti", "Ti", "Ti", "Ti", "Ti", "Ti", "Ti", "Ti", "Ti", "Ti", "Ti", "Ti", "Ti", "Ti", "Ti", "Ti", "Ti", "Ti", "Ti", "Ti", "Ti", "Ti", "Ti", "Ti", "Ti", "Ti", "Ti", "Ti", "Ti", "Ti", "Ti", "Ti", "Ti", "Ti", "Ti", "Ti", "Ti", "Ti", "Ti", "Ti", "Ti", "Ti", "Ti", "Ti", "Ti", "Ti", "Ti", "Ti", "Ti", "Ti", "Ti", "Ti", "Ti", "Ti", "Ti", "Ti", "Ti", "Ti"], "cell": [[7.33775, 2.541871, 0.0], [1.46755, 7.625613, 0.0], [-0.807153, 4.109358, 27.962689]], "positions": [[0.007538, 4.531087, 22.194856], [5.830472, 6.239214, 24.503041], [1.451933, 7.139139, 22.212168], [-0.025719, 6.205534, 24.46635], [2.840224, 9.545436, 22.193443], [1.378052, 8.770845, 24.504069], [2.784829, 4.533236, 22.210653], [2.882158, 11.272352, 24.502992], [4.376082, 6.989799, 22.211891], [2.869798, 6.218972, 24.490351], [5.806058, 9.609981, 22.290383], [4.308313, 8.737464, 24.465899], [7.233891, 12.211301, 22.194242], [5.804477, 11.345759, 24.466899], [-0.050602, 4.526741, 26.825124], [8.080845, 9.732282, 1.171854], [1.408092, 7.073894, 26.839852], [0.749481, 2.105907, 1.159146], [2.868053, 9.599207, 26.83786], [2.221505, 4.652288, 1.194995], [4.342495, 12.149384, 26.834923], [3.684075, 7.195319, 1.170644], [4.346168, 7.063703, 26.826334], [3.687748, 2.109639, 1.162055], [5.808738, 9.606734, 26.801983], [5.16219, 4.659815, 1.159118], [7.280762, 12.153115, 26.837832], [6.622151, 7.185128, 1.157126], [2.199771, 8.019809, 3.493937], [8.022705, 9.727936, 5.802122], [2.225766, 2.913264, 3.530079], [0.796352, 2.047722, 5.802736], [3.72193, 5.521559, 3.531079], [2.224185, 4.649041, 5.706595], [5.160445, 8.040051, 3.506627], [3.654161, 7.269223, 5.785087], [5.148085, 2.986671, 3.493986], [5.245414, 9.725786, 5.786325], [6.652191, 5.488178, 3.492909], [5.190019, 4.713587, 5.803535], [8.055962, 8.053489, 3.530628], [6.578311, 7.119883, 5.78481], [1.196551, 5.907739, 19.784879], [6.871194, 8.244237, 17.512423], [3.976363, 4.930169, 19.78408], [2.26679, 4.645786, 17.474254], [0.855242, 8.858607, 19.767669], [6.449977, 11.221532, 17.511423], [3.433357, 7.825809, 19.783466], [1.798564, 7.526868, 17.47533], [6.159613, 6.646559, 19.766432], [4.530526, 6.489388, 17.475281], [3.060123, 10.783664, 19.766154], [-0.06554, 2.829856, 17.487971], [5.804268, 9.610326, 19.68794], [4.085717, 9.368309, 17.511972], [1.190667, 5.967999, 15.140462], [6.839576, 8.291023, 12.856516], [3.911244, 4.893536, 15.140491], [2.229669, 4.650717, 12.820639], [8.1058, 11.425136, 15.143399], [6.421177, 11.177827, 12.858508], [3.485732, 7.800195, 15.153199], [1.815423, 7.554941, 12.844989], [6.21482, 6.704081, 15.151989], [4.544511, 6.458828, 12.843779], [1.609066, 3.081195, 15.13847], [-0.075557, 2.833887, 12.853579], [5.800575, 9.608305, 15.176339], [4.118999, 9.365486, 12.856487], [1.159049, 6.014785, 10.484555], [6.833692, 8.351283, 8.212099], [3.944527, 4.890713, 10.485006], [2.225975, 4.648697, 8.309038], [8.095783, 11.429166, 10.509007], [4.970121, 3.475358, 8.230824], [3.499718, 7.769634, 10.521697], [1.87063, 7.612464, 8.230546], [6.23168, 6.732154, 10.521648], [4.596886, 6.433213, 8.213512], [1.580266, 3.03749, 10.485555], [7.175001, 5.400415, 8.229309], [5.763454, 9.613237, 10.522724], [4.05388, 9.328853, 8.212898]]}}, {"cell": "Σ7(0001) twist boundary with one Se", "site": "in place of one Ti, 0.2 Å from site 3, with like sites only 2.95 Å apart, 12 neighbours at 2.73–2.97 Å and the next at 4.11", "energy_from_the_grain_eV": -0.434, "k_mesh": [5, 5, 1], "energy_eV": -213339.70868692108, "stress_GPa": [[0.8052, 0.035, -0.3522], [0.035, 0.8065, 0.0587], [-0.3522, 0.0587, 0.2079]], "total_site_moment_bohr_magnetons": 0.0, "start_made_by": "relaxation in the learned potential PET-MAD", "start_angstrom": {"symbols": ["Ti", "Ti", "Ti", "Ti", "Ti", "Ti", "Ti", "Ti", "Ti", "Ti", "Ti", "Ti", "Ti", "Ti", "Ti", "Ti", "Ti", "Ti", "Ti", "Ti", "Ti", "Ti", "Ti", "Ti", "Ti", "Ti", "Ti", "Ti", "Ti", "Ti", "Ti", "Ti", "Ti", "Ti", "Ti", "Ti", "Ti", "Ti", "Ti", "Ti", "Ti", "Ti", "Ti", "Ti", "Ti", "Ti", "Ti", "Ti", "Se", "Ti", "Ti", "Ti", "Ti", "Ti", "Ti", "Ti", "Ti", "Ti", "Ti", "Ti", "Ti", "Ti", "Ti", "Ti", "Ti", "Ti", "Ti", "Ti", "Ti", "Ti", "Ti", "Ti", "Ti", "Ti", "Ti", "Ti", "Ti", "Ti", "Ti", "Ti", "Ti", "Ti", "Ti", "Ti"], "cell": [[7.33775, 2.541871, 0.0], [1.46755, 7.625613, 0.0], [-0.807153, 4.109358, 27.962689]], "positions": [[0.101853, 4.484913, 22.112832], [5.959587, 6.227519, 24.481469], [1.631644, 7.070556, 22.149439], [0.149966, 6.148011, 24.456737], [3.021274, 9.5181, 22.186521], [1.501642, 8.720013, 24.436248], [2.918953, 4.392689, 22.298952], [2.983623, 11.236029, 24.501462], [4.513979, 7.050613, 22.183247], [3.019419, 6.215555, 24.448971], [6.097632, 9.621012, 22.337738], [4.451683, 8.740525, 24.435221], [7.340549, 12.252975, 22.161829], [5.961692, 11.329271, 24.48559], [0.066638, 4.504143, 26.825041], [8.174817, 9.716792, 1.165015], [1.527036, 7.054191, 26.817802], [0.851434, 2.092209, 1.15595], [2.987842, 9.569466, 26.825897], [2.323982, 4.636446, 1.183647], [4.457053, 12.132563, 26.828596], [3.785888, 7.172608, 1.169662], [4.4653, 7.040574, 26.814834], [3.783197, 2.092407, 1.155485], [5.928553, 9.578892, 26.796523], [5.261281, 4.636883, 1.155099], [7.412911, 12.134893, 26.824383], [6.719657, 7.168563, 1.14653], [2.277632, 8.001846, 3.495125], [8.076143, 9.693313, 5.783073], [2.302674, 2.899884, 3.528201], [0.845683, 2.043686, 5.806562], [3.810204, 5.509255, 3.540048], [2.302458, 4.632793, 5.710349], [5.23567, 8.030374, 3.506892], [3.714178, 7.270085, 5.796155], [5.219531, 2.965947, 3.503633], [5.295649, 9.707233, 5.821497], [6.723604, 5.466061, 3.483756], [5.263802, 4.68597, 5.82847], [8.144784, 8.030257, 3.520173], [6.656949, 7.11247, 5.75223], [1.039839, 5.932964, 19.719537], [6.763524, 8.32399, 17.495218], [3.775759, 5.006245, 19.838647], [2.118799, 4.605284, 17.476735], [0.714052, 8.895511, 19.715226], [6.290231, 11.240802, 17.587168], [3.303489, 7.833344, 19.844299], [1.709936, 7.573867, 17.518537], [6.066053, 6.720131, 19.709691], [4.366703, 6.511935, 17.511677], [2.900188, 10.800078, 19.762971], [-0.238448, 2.887792, 17.463144], [5.622086, 9.596125, 19.7849], [3.952232, 9.340888, 17.573377], [1.092983, 5.992691, 15.155773], [6.749005, 8.314522, 12.873], [3.813914, 4.923576, 15.174968], [2.132773, 4.665304, 12.843413], [7.97472, 11.427728, 15.171703], [6.325389, 11.199046, 12.887986], [3.370484, 7.828097, 15.217683], [1.722551, 7.574679, 12.866901], [6.089904, 6.746049, 15.161906], [4.446574, 6.48353, 12.868966], [1.491192, 3.083207, 15.159489], [-0.175433, 2.852543, 12.873272], [5.667854, 9.653222, 15.212263], [4.021831, 9.381457, 12.87975], [1.080385, 6.039912, 10.494008], [6.764066, 8.356851, 8.204977], [3.860181, 4.909007, 10.509902], [2.155499, 4.669722, 8.32062], [8.028159, 11.448303, 10.52579], [4.901681, 3.498598, 8.283268], [3.425175, 7.786437, 10.538686], [1.82382, 7.641002, 8.233706], [6.16247, 6.745462, 10.531942], [4.544289, 6.428831, 8.246255], [1.508635, 3.059068, 10.505165], [7.129844, 5.406021, 8.216663], [5.691965, 9.622873, 10.549438], [4.010457, 9.350324, 8.229468]]}, "relaxed_by_dft_angstrom": {"symbols": ["Ti", "Ti", "Ti", "Ti", "Ti", "Ti", "Ti", "Ti", "Ti", "Ti", "Ti", "Ti", "Ti", "Ti", "Ti", "Ti", "Ti", "Ti", "Ti", "Ti", "Ti", "Ti", "Ti", "Ti", "Ti", "Ti", "Ti", "Ti", "Ti", "Ti", "Ti", "Ti", "Ti", "Ti", "Ti", "Ti", "Ti", "Ti", "Ti", "Ti", "Ti", "Ti", "Ti", "Ti", "Ti", "Ti", "Ti", "Ti", "Se", "Ti", "Ti", "Ti", "Ti", "Ti", "Ti", "Ti", "Ti", "Ti", "Ti", "Ti", "Ti", "Ti", "Ti", "Ti", "Ti", "Ti", "Ti", "Ti", "Ti", "Ti", "Ti", "Ti", "Ti", "Ti", "Ti", "Ti", "Ti", "Ti", "Ti", "Ti", "Ti", "Ti", "Ti", "Ti"], "cell": [[7.33775, 2.541871, 0.0], [1.46755, 7.625613, 0.0], [-0.807153, 4.109358, 27.962689]], "positions": [[0.130542, 4.497754, 22.076702], [5.958315, 6.223481, 24.476287], [1.611165, 7.066396, 22.179592], [0.147918, 6.135438, 24.476117], [3.008949, 9.536969, 22.212402], [1.491082, 8.715737, 24.444617], [2.953064, 4.399398, 22.332257], [2.96758, 11.229352, 24.516691], [4.550515, 7.040612, 22.186215], [3.026084, 6.237728, 24.455842], [6.110686, 9.616342, 22.319035], [4.460151, 8.741355, 24.431592], [7.323316, 12.263235, 22.151625], [5.972072, 11.30677, 24.504603], [0.059021, 4.49806, 26.83332], [8.175242, 9.714265, 1.170564], [1.524104, 7.050272, 26.828617], [0.853989, 2.087356, 1.164369], [2.990006, 9.561111, 26.831078], [2.322668, 4.6342, 1.18553], [4.451191, 12.133816, 26.8335], [3.789605, 7.169198, 1.170033], [4.469583, 7.038267, 26.817051], [3.785159, 2.090063, 1.160978], [5.932129, 9.572586, 26.807566], [5.262445, 4.631545, 1.160529], [7.420003, 12.135099, 26.82204], [6.719932, 7.16708, 1.149152], [2.283818, 8.002026, 3.499307], [8.091236, 9.70098, 5.792467], [2.309877, 2.904265, 3.528817], [0.859059, 2.045005, 5.802587], [3.809516, 5.505774, 3.536453], [2.306081, 4.637073, 5.713884], [5.236237, 8.033934, 3.514384], [3.725624, 7.267327, 5.787772], [5.226561, 2.965192, 3.507455], [5.304793, 9.712853, 5.818316], [6.728219, 5.468133, 3.48568], [5.264718, 4.692064, 5.828293], [8.145891, 8.030121, 3.524532], [6.662827, 7.117477, 5.760305], [1.030092, 5.929815, 19.70632], [6.739261, 8.343561, 17.463298], [3.768051, 4.971499, 19.86889], [2.124341, 4.604217, 17.473959], [0.714308, 8.929658, 19.736803], [6.286964, 11.250964, 17.556564], [3.284705, 7.860207, 19.908564], [1.699767, 7.57469, 17.494801], [6.036683, 6.75071, 19.7057], [4.342435, 6.4892, 17.506739], [2.895241, 10.77255, 19.767605], [-0.22012, 2.89711, 17.457772], [5.668142, 9.619998, 19.7648], [3.968474, 9.33736, 17.542541], [1.095662, 5.990922, 15.157924], [6.743395, 8.307219, 12.86842], [3.812451, 4.922784, 15.171718], [2.133948, 4.666413, 12.844049], [7.982143, 11.420776, 15.170655], [6.327631, 11.199197, 12.870049], [3.377256, 7.823051, 15.192524], [1.719803, 7.574212, 12.865151], [6.079912, 6.737964, 15.168227], [4.44577, 6.48276, 12.864754], [1.498032, 3.075988, 15.159925], [-0.174075, 2.851877, 12.870634], [5.665451, 9.656467, 15.19504], [4.020692, 9.382553, 12.869526], [1.076211, 6.030751, 10.495481], [6.75961, 8.357163, 8.201353], [3.852728, 4.901806, 10.50423], [2.146379, 4.666478, 8.31563], [8.028825, 11.454179, 10.516105], [4.893315, 3.503386, 8.268404], [3.419922, 7.784922, 10.530212], [1.805261, 7.63395, 8.247407], [6.156756, 6.740587, 10.522912], [4.525588, 6.431148, 8.242121], [1.502351, 3.06196, 10.503367], [7.118542, 5.40808, 8.211239], [5.691673, 9.620664, 10.544975], [3.998303, 9.350097, 8.230428]]}}, {"cell": "Σ7(0001) twist boundary with one Se", "site": "in place of one Ti, 0.3 Å from site 1, with like sites only 2.60 Å apart, 10 neighbours at 2.45–2.95 Å and the next at 3.98", "energy_from_the_grain_eV": -0.43, "k_mesh": [5, 5, 1], "energy_eV": -213339.70604396827, "stress_GPa": [[0.8035, -0.0001, 0.0296], [-0.0001, 0.8237, 0.0384], [0.0296, 0.0384, -0.2005]], "total_site_moment_bohr_magnetons": 0.0, "start_made_by": "relaxation in the learned potential PET-MAD", "start_angstrom": {"symbols": ["Ti", "Ti", "Ti", "Ti", "Ti", "Ti", "Ti", "Ti", "Ti", "Ti", "Ti", "Ti", "Ti", "Ti", "Ti", "Ti", "Ti", "Ti", "Ti", "Ti", "Ti", "Ti", "Ti", "Ti", "Ti", "Ti", "Ti", "Ti", "Ti", "Ti", "Ti", "Ti", "Ti", "Ti", "Ti", "Ti", "Ti", "Ti", "Ti", "Ti", "Ti", "Ti", "Ti", "Ti", "Ti", "Ti", "Ti", "Ti", "Ti", "Ti", "Ti", "Ti", "Ti", "Ti", "Ti", "Ti", "Ti", "Ti", "Ti", "Ti", "Ti", "Ti", "Ti", "Ti", "Ti", "Ti", "Ti", "Ti", "Ti", "Ti", "Ti", "Ti", "Ti", "Se", "Ti", "Ti", "Ti", "Ti", "Ti", "Ti", "Ti", "Ti", "Ti", "Ti"], "cell": [[7.33775, 2.541871, 0.0], [1.46755, 7.625613, 0.0], [-0.807153, 4.109358, 27.962689]], "positions": [[0.004921, 4.538194, 22.199895], [5.828206, 6.248221, 24.504141], [1.449322, 7.141859, 22.217837], [-0.029876, 6.215902, 24.467882], [2.837436, 9.547643, 22.19343], [1.375231, 8.780834, 24.508001], [2.782178, 4.537646, 22.211083], [2.880932, 11.278868, 24.502543], [4.376907, 6.989952, 22.212875], [2.865061, 6.2284, 24.491465], [5.803551, 9.617029, 22.292613], [4.304623, 8.744825, 24.46629], [7.234396, 12.215943, 22.195807], [5.802483, 11.357171, 24.467496], [-0.046781, 4.540246, 26.821508], [8.092625, 9.737982, 1.163582], [1.405141, 7.088271, 26.839373], [0.750993, 2.129117, 1.145689], [2.866006, 9.604275, 26.836406], [2.22185, 4.666799, 1.226558], [4.342246, 12.15932, 26.829059], [3.70001, 7.190757, 1.162163], [4.348636, 7.069422, 26.821904], [3.667724, 2.120568, 1.149049], [5.802576, 9.617998, 26.797614], [5.151327, 4.667652, 1.149259], [7.284496, 12.163626, 26.837738], [6.633095, 7.218723, 1.148641], [2.22586, 8.065646, 3.447543], [8.053979, 9.76217, 5.744672], [2.239881, 2.986022, 3.561158], [0.778876, 2.081343, 5.712881], [3.670824, 5.513098, 3.566434], [2.233243, 4.658222, 6.11765], [5.161415, 8.049684, 3.479429], [3.650317, 7.288544, 5.744474], [5.17549, 2.958477, 3.444323], [5.252922, 9.744612, 5.715567], [6.613556, 5.502774, 3.441731], [5.1927, 4.691411, 5.733593], [8.101647, 8.030569, 3.573746], [6.56839, 7.120543, 5.731757], [1.204353, 5.906633, 19.793323], [6.874412, 8.238882, 17.522612], [3.983052, 4.926824, 19.79048], [2.268236, 4.642025, 17.482251], [0.860911, 8.85699, 19.775448], [6.451009, 11.215461, 17.52007], [3.437931, 7.824896, 19.787378], [1.801507, 7.523972, 17.485097], [6.167215, 6.640907, 19.775399], [4.531553, 6.485441, 17.484826], [3.070273, 10.778444, 19.768869], [-0.065637, 2.825404, 17.497564], [5.811246, 9.603967, 19.694591], [4.08826, 9.364997, 17.519764], [1.19862, 5.970282, 15.158558], [6.836913, 8.257786, 12.881797], [3.916931, 4.881107, 15.157961], [2.231707, 4.637708, 12.826097], [8.10827, 11.421555, 15.150431], [6.447275, 11.16665, 12.8545], [3.487048, 7.796956, 15.166432], [1.807111, 7.570278, 12.847044], [6.216373, 6.696072, 15.165749], [4.521506, 6.459377, 12.862053], [1.601314, 3.077364, 15.154491], [-0.085279, 2.809112, 12.848315], [5.806079, 9.606632, 15.189435], [4.136246, 9.371662, 12.875033], [1.158739, 6.005663, 10.56704], [6.866825, 8.297252, 8.194107], [3.943526, 4.877715, 10.55063], [2.220953, 4.673103, 8.628445], [8.10108, 11.419759, 10.43905], [4.926179, 3.485171, 8.181182], [3.513107, 7.844203, 10.540555], [1.881317, 7.507034, 8.204815], [6.158312, 6.682684, 10.536824], [4.573306, 6.40419, 8.172815], [1.589399, 3.032003, 10.540644], [7.239893, 5.402507, 8.175618], [5.832312, 9.55654, 10.541555], [4.089091, 9.329036, 8.171247]]}, "relaxed_by_dft_angstrom": {"symbols": ["Ti", "Ti", "Ti", "Ti", "Ti", "Ti", "Ti", "Ti", "Ti", "Ti", "Ti", "Ti", "Ti", "Ti", "Ti", "Ti", "Ti", "Ti", "Ti", "Ti", "Ti", "Ti", "Ti", "Ti", "Ti", "Ti", "Ti", "Ti", "Ti", "Ti", "Ti", "Ti", "Ti", "Ti", "Ti", "Ti", "Ti", "Ti", "Ti", "Ti", "Ti", "Ti", "Ti", "Ti", "Ti", "Ti", "Ti", "Ti", "Ti", "Ti", "Ti", "Ti", "Ti", "Ti", "Ti", "Ti", "Ti", "Ti", "Ti", "Ti", "Ti", "Ti", "Ti", "Ti", "Ti", "Ti", "Ti", "Ti", "Ti", "Ti", "Ti", "Ti", "Ti", "Se", "Ti", "Ti", "Ti", "Ti", "Ti", "Ti", "Ti", "Ti", "Ti", "Ti"], "cell": [[7.33775, 2.541871, 0.0], [1.46755, 7.625613, 0.0], [-0.807153, 4.109358, 27.962689]], "positions": [[0.009216, 4.536911, 22.195011], [5.833287, 6.246128, 24.503867], [1.455918, 7.141686, 22.216976], [-0.025928, 6.212175, 24.469543], [2.846608, 9.548943, 22.199232], [1.379804, 8.776277, 24.507181], [2.788031, 4.53847, 22.213373], [2.883361, 11.279603, 24.501807], [4.378376, 6.993175, 22.216704], [2.872172, 6.226667, 24.486575], [5.808955, 9.613394, 22.291063], [4.313491, 8.743142, 24.469474], [7.239996, 12.212939, 22.196902], [5.806589, 11.350562, 24.467086], [-0.044827, 4.538173, 26.825516], [8.093416, 9.732602, 1.170741], [1.407715, 7.086733, 26.841339], [0.752725, 2.128638, 1.153438], [2.868275, 9.605036, 26.838778], [2.220727, 4.664496, 1.227307], [4.344334, 12.157843, 26.827514], [3.697267, 7.184867, 1.167692], [4.350107, 7.068, 26.828205], [3.664669, 2.120602, 1.1562], [5.806358, 9.619083, 26.8025], [5.148873, 4.667747, 1.154544], [7.285982, 12.163137, 26.838881], [6.635389, 7.21826, 1.153875], [2.221471, 8.06493, 3.451555], [8.038876, 9.763656, 5.76856], [2.233767, 3.009632, 3.557322], [0.778932, 2.07286, 5.736053], [3.650544, 5.502413, 3.560734], [2.22223, 4.6649, 6.11871], [5.158147, 8.047816, 3.490176], [3.645538, 7.289096, 5.77287], [5.174216, 2.96577, 3.447341], [5.246615, 9.750304, 5.742325], [6.614341, 5.505039, 3.445168], [5.1906, 4.710573, 5.747121], [8.11703, 8.025338, 3.567741], [6.57116, 7.127656, 5.764065], [1.194381, 5.907096, 19.789623], [6.870695, 8.242583, 17.514329], [3.975656, 4.923604, 19.787735], [2.266388, 4.640078, 17.484167], [0.852619, 8.858022, 19.769659], [6.45129, 11.210103, 17.517536], [3.435658, 7.822427, 19.791866], [1.804187, 7.525854, 17.483701], [6.161522, 6.644373, 19.77227], [4.532485, 6.48329, 17.481185], [3.057474, 10.779363, 19.770395], [-0.069192, 2.828404, 17.498337], [5.802187, 9.605621, 19.695293], [4.08648, 9.365009, 17.51567], [1.19596, 5.979961, 15.158631], [6.837933, 8.249916, 12.865158], [3.927612, 4.874357, 15.158883], [2.232982, 4.636658, 12.864211], [8.10839, 11.417652, 15.154978], [6.456737, 11.155897, 12.827639], [3.48581, 7.789655, 15.161723], [1.819159, 7.580682, 12.818125], [6.221251, 6.69475, 15.160319], [4.520341, 6.4665, 12.84941], [1.592589, 3.066968, 15.157276], [-0.096748, 2.808401, 12.822046], [5.800817, 9.608335, 15.184841], [4.150357, 9.373637, 12.85951], [1.178033, 5.97311, 10.590862], [6.909275, 8.316115, 8.181835], [3.914815, 4.878533, 10.581], [2.23099, 4.643513, 8.5715], [8.096769, 11.421901, 10.441619], [4.910319, 3.508068, 8.149017], [3.519395, 7.857314, 10.535675], [1.877792, 7.499472, 8.184368], [6.147568, 6.677943, 10.532807], [4.552611, 6.367954, 8.167797], [1.600098, 3.050967, 10.574138], [7.257282, 5.419486, 8.149141], [5.849664, 9.547185, 10.536426], [4.058903, 9.368574, 8.153189]]}}, {"cell": "Σ7(0001) twist boundary with one Se", "site": "in place of one Ti, 0.1 Å from site 6, with like sites only 2.92 Å apart, 12 neighbours at 2.73–3.03 Å and the next at 4.15", "energy_from_the_grain_eV": -0.172, "k_mesh": [5, 5, 1], "energy_eV": -213339.44252729553, "stress_GPa": [[0.6708, -0.0648, -0.0313], [-0.0648, 0.8964, 0.1885], [-0.0313, 0.1885, 0.3908]], "total_site_moment_bohr_magnetons": 0.0, "start_made_by": "relaxation in the learned potential PET-MAD", "start_angstrom": {"symbols": ["Ti", "Ti", "Ti", "Ti", "Ti", "Ti", "Ti", "Se", "Ti", "Ti", "Ti", "Ti", "Ti", "Ti", "Ti", "Ti", "Ti", "Ti", "Ti", "Ti", "Ti", "Ti", "Ti", "Ti", "Ti", "Ti", "Ti", "Ti", "Ti", "Ti", "Ti", "Ti", "Ti", "Ti", "Ti", "Ti", "Ti", "Ti", "Ti", "Ti", "Ti", "Ti", "Ti", "Ti", "Ti", "Ti", "Ti", "Ti", "Ti", "Ti", "Ti", "Ti", "Ti", "Ti", "Ti", "Ti", "Ti", "Ti", "Ti", "Ti", "Ti", "Ti", "Ti", "Ti", "Ti", "Ti", "Ti", "Ti", "Ti", "Ti", "Ti", "Ti", "Ti", "Ti", "Ti", "Ti", "Ti", "Ti", "Ti", "Ti", "Ti", "Ti", "Ti", "Ti"], "cell": [[7.33775, 2.541871, 0.0], [1.46755, 7.625613, 0.0], [-0.807153, 4.109358, 27.962689]], "positions": [[0.029792, 4.39131, 22.20434], [5.846245, 6.138892, 24.49551], [1.528448, 7.117983, 22.196647], [0.067644, 6.143375, 24.474281], [2.918172, 9.507874, 22.254223], [1.380635, 8.744521, 24.509532], [2.80604, 4.42771, 22.327356], [2.881921, 11.222819, 24.521197], [4.41017, 6.926763, 22.176206], [2.907801, 6.234838, 24.498659], [5.92175, 9.475822, 22.277739], [4.406481, 8.700294, 24.477579], [7.176693, 12.111254, 22.216404], [5.829178, 11.224139, 24.496231], [-0.004808, 4.444827, 26.788755], [8.103695, 9.718087, 1.157543], [1.449547, 7.075314, 26.857865], [0.784352, 2.056777, 1.155002], [2.9129, 9.581178, 26.796829], [2.241863, 4.628366, 1.184736], [4.327692, 12.097107, 26.792222], [3.702871, 7.153502, 1.113321], [4.375173, 7.018388, 26.807528], [3.725281, 2.055284, 1.149186], [5.882823, 9.509875, 26.834024], [5.159838, 4.612436, 1.148678], [7.247562, 12.093209, 26.865824], [6.623278, 7.140296, 1.150362], [2.216997, 7.987589, 3.481527], [8.036412, 9.697639, 5.78939], [2.243785, 2.881641, 3.52416], [0.800236, 2.02531, 5.804707], [3.736023, 5.492908, 3.521187], [2.237541, 4.617254, 5.699086], [5.169734, 8.006529, 3.495879], [3.661736, 7.241581, 5.766059], [5.160505, 2.952902, 3.492249], [5.259427, 9.696107, 5.79732], [6.667485, 5.451718, 3.487899], [5.203279, 4.692582, 5.800747], [8.068691, 8.019868, 3.519815], [6.593658, 7.102117, 5.776458], [1.135752, 5.941918, 19.792107], [6.833915, 8.327995, 17.513196], [3.922416, 5.021007, 19.835797], [2.230674, 4.69435, 17.510707], [0.856445, 8.943172, 19.796655], [6.425673, 11.305039, 17.532267], [3.412605, 7.895877, 19.812324], [1.764689, 7.584347, 17.497673], [6.130774, 6.762034, 19.722135], [4.487949, 6.54525, 17.467976], [3.021717, 10.847833, 19.885941], [-0.077911, 2.886749, 17.510788], [5.775662, 9.713089, 19.698658], [4.058633, 9.431879, 17.530867], [1.172261, 6.020126, 15.151364], [6.821778, 8.332373, 12.866], [3.882142, 4.949591, 15.156148], [2.210638, 4.692685, 12.832067], [8.080803, 11.479718, 15.161766], [6.403141, 11.222393, 12.868741], [3.463484, 7.861899, 15.167498], [1.795144, 7.596201, 12.854843], [6.190162, 6.755119, 15.158516], [4.524633, 6.503287, 12.851167], [1.586526, 3.136036, 15.159636], [-0.093786, 2.874737, 12.865811], [5.775413, 9.669208, 15.186148], [4.09938, 9.408709, 12.866106], [1.145437, 6.049463, 10.487816], [6.822245, 8.366636, 8.207443], [3.931952, 4.92397, 10.487887], [2.216992, 4.678414, 8.309132], [8.085508, 11.459791, 10.514808], [4.961533, 3.492351, 8.243966], [3.485168, 7.802054, 10.523609], [1.866491, 7.637954, 8.221025], [6.219163, 6.763309, 10.526179], [4.595212, 6.45473, 8.212661], [1.5699, 3.076197, 10.493701], [7.176701, 5.41835, 8.234157], [5.751943, 9.642974, 10.531481], [4.045381, 9.357809, 8.223914]]}, "relaxed_by_dft_angstrom": {"symbols": ["Ti", "Ti", "Ti", "Ti", "Ti", "Ti", "Ti", "Se", "Ti", "Ti", "Ti", "Ti", "Ti", "Ti", "Ti", "Ti", "Ti", "Ti", "Ti", "Ti", "Ti", "Ti", "Ti", "Ti", "Ti", "Ti", "Ti", "Ti", "Ti", "Ti", "Ti", "Ti", "Ti", "Ti", "Ti", "Ti", "Ti", "Ti", "Ti", "Ti", "Ti", "Ti", "Ti", "Ti", "Ti", "Ti", "Ti", "Ti", "Ti", "Ti", "Ti", "Ti", "Ti", "Ti", "Ti", "Ti", "Ti", "Ti", "Ti", "Ti", "Ti", "Ti", "Ti", "Ti", "Ti", "Ti", "Ti", "Ti", "Ti", "Ti", "Ti", "Ti", "Ti", "Ti", "Ti", "Ti", "Ti", "Ti", "Ti", "Ti", "Ti", "Ti", "Ti", "Ti"], "cell": [[7.33775, 2.541871, 0.0], [1.46755, 7.625613, 0.0], [-0.807153, 4.109358, 27.962689]], "positions": [[0.022356, 4.372763, 22.162144], [5.851113, 6.162125, 24.489195], [1.530203, 7.123472, 22.2035], [0.107374, 6.122838, 24.479051], [2.898097, 9.499899, 22.217284], [1.374311, 8.765684, 24.50349], [2.786195, 4.41091, 22.274268], [2.889316, 11.217748, 24.493665], [4.409374, 6.911052, 22.141595], [2.9421, 6.21761, 24.488517], [5.934835, 9.451871, 22.287592], [4.39579, 8.700641, 24.47067], [7.141076, 12.103462, 22.217996], [5.801717, 11.199989, 24.501776], [-0.004153, 4.440531, 26.811322], [8.105865, 9.7128, 1.148645], [1.447176, 7.083199, 26.854077], [0.78926, 2.049817, 1.150851], [2.902142, 9.585832, 26.821314], [2.242146, 4.628448, 1.174204], [4.31072, 12.086127, 26.802769], [3.704919, 7.151545, 1.156179], [4.372096, 7.019168, 26.805957], [3.722045, 2.049562, 1.140151], [5.895794, 9.489118, 26.824874], [5.160103, 4.610752, 1.140836], [7.234309, 12.090357, 26.849175], [6.618175, 7.136965, 1.137873], [2.215305, 7.985897, 3.487156], [8.038724, 9.692908, 5.791209], [2.247514, 2.879756, 3.521457], [0.804588, 2.026356, 5.805324], [3.740973, 5.490546, 3.529415], [2.239941, 4.619393, 5.700961], [5.175704, 8.014425, 3.503931], [3.670182, 7.248599, 5.778477], [5.162309, 2.953266, 3.496164], [5.261917, 9.700032, 5.794462], [6.666021, 5.454363, 3.482942], [5.207819, 4.688475, 5.805897], [8.074783, 8.020094, 3.51259], [6.599882, 7.10149, 5.773265], [1.138481, 5.947971, 19.810216], [6.835132, 8.332136, 17.511538], [3.927359, 5.026707, 19.860955], [2.228545, 4.708314, 17.518063], [0.857057, 8.942999, 19.81847], [6.423015, 11.310552, 17.538492], [3.411014, 7.905718, 19.795516], [1.757778, 7.591452, 17.504567], [6.137216, 6.753877, 19.728739], [4.489572, 6.548463, 17.46712], [3.047758, 10.85093, 19.863706], [-0.06356, 2.877676, 17.520016], [5.782365, 9.707127, 19.715487], [4.074007, 9.444586, 17.534337], [1.175655, 6.023115, 15.158246], [6.822238, 8.332057, 12.866762], [3.878224, 4.944365, 15.16279], [2.209311, 4.696566, 12.838668], [8.076152, 11.479215, 15.167701], [6.403811, 11.2259, 12.870751], [3.4596, 7.865586, 15.170672], [1.794364, 7.599415, 12.858754], [6.190699, 6.753065, 15.167731], [4.524985, 6.508621, 12.856171], [1.585998, 3.137719, 15.165064], [-0.094364, 2.878016, 12.868972], [5.777218, 9.671267, 15.186844], [4.098761, 9.413294, 12.869215], [1.143973, 6.05178, 10.490046], [6.816962, 8.373492, 8.201444], [3.927198, 4.926543, 10.492525], [2.212414, 4.683331, 8.308523], [8.087862, 11.463475, 10.5121], [4.959369, 3.504571, 8.248771], [3.481309, 7.80624, 10.524871], [1.860295, 7.645662, 8.222659], [6.216221, 6.765966, 10.525964], [4.586789, 6.458984, 8.217959], [1.56768, 3.080813, 10.496746], [7.172485, 5.425795, 8.230356], [5.751432, 9.644759, 10.532661], [4.040389, 9.366605, 8.222535]]}}, {"cell": "Σ7(0001) twist boundary with one Se", "site": "interstitial, 7 neighbours at 2.46–2.71 Å and the next at 3.10", "energy_from_the_grain_eV": 0.034, "k_mesh": [5, 5, 1], "energy_eV": -215843.57312602494, "stress_GPa": [[-1.2367, 0.0628, 0.4487], [0.0628, -1.2111, 0.0172], [0.4487, 0.0172, -1.2672]], "total_site_moment_bohr_magnetons": 0.0, "start_made_by": "relaxation in the learned potential PET-MAD", "start_angstrom": {"symbols": ["Ti", "Ti", "Ti", "Ti", "Ti", "Ti", "Ti", "Ti", "Ti", "Ti", "Ti", "Ti", "Ti", "Ti", "Ti", "Ti", "Ti", "Ti", "Ti", "Ti", "Ti", "Ti", "Ti", "Ti", "Ti", "Ti", "Ti", "Ti", "Ti", "Ti", "Ti", "Ti", "Ti", "Ti", "Ti", "Ti", "Ti", "Ti", "Ti", "Ti", "Ti", "Ti", "Ti", "Ti", "Ti", "Ti", "Ti", "Ti", "Ti", "Ti", "Ti", "Ti", "Ti", "Ti", "Ti", "Ti", "Ti", "Ti", "Ti", "Ti", "Ti", "Ti", "Ti", "Ti", "Ti", "Ti", "Ti", "Ti", "Ti", "Ti", "Ti", "Ti", "Ti", "Ti", "Ti", "Ti", "Ti", "Ti", "Ti", "Ti", "Ti", "Ti", "Ti", "Ti", "Se"], "cell": [[7.33775, 2.541871, 0.0], [1.46755, 7.625613, 0.0], [-0.807153, 4.109358, 27.962689]], "positions": [[-0.423075, 4.547193, 22.217637], [5.42966, 6.2292, 24.485625], [1.011363, 7.096686, 22.348464], [-0.387695, 6.186025, 24.515983], [2.431138, 9.585617, 22.287838], [1.050669, 8.75221, 24.617828], [2.411357, 4.455271, 22.399523], [2.484565, 11.261493, 24.565629], [3.872206, 6.775703, 22.019332], [2.542235, 6.220648, 24.532184], [5.410201, 9.550906, 22.191006], [3.979038, 8.692931, 24.463233], [6.967324, 12.1309, 22.300511], [5.467268, 11.265829, 24.534303], [-0.353954, 4.483435, 26.853233], [7.852889, 9.711452, 1.186744], [1.114403, 7.032833, 26.889183], [0.520647, 2.085918, 1.180762], [2.606984, 9.571706, 26.873066], [1.990761, 4.636412, 1.215452], [4.057192, 12.129902, 26.875442], [3.458902, 7.185614, 1.182318], [4.054087, 7.053854, 26.828421], [3.467316, 2.098312, 1.182556], [5.518442, 9.578746, 26.821072], [4.944077, 4.643295, 1.174691], [6.981725, 12.136691, 26.867651], [6.398019, 7.165765, 1.182598], [2.041718, 8.010311, 3.489863], [7.960602, 9.742895, 5.814864], [2.063061, 2.885472, 3.544972], [0.677338, 2.018439, 5.805279], [3.543457, 5.490418, 3.519544], [2.084478, 4.626207, 5.705546], [5.009607, 8.020128, 3.516101], [3.565536, 7.207517, 5.740971], [4.995524, 2.97325, 3.497406], [5.153326, 9.718856, 5.750105], [6.494237, 5.485313, 3.515851], [5.050395, 4.730984, 5.767359], [7.891722, 8.044313, 3.538345], [6.479036, 7.118799, 5.837109], [1.367071, 5.744494, 20.017116], [7.32763, 8.175003, 17.449214], [3.921282, 4.070393, 20.068528], [2.574828, 4.70998, 17.39268], [0.948316, 8.840698, 19.877043], [6.806335, 11.283126, 17.461674], [3.827361, 8.571571, 20.001924], [2.082417, 7.620626, 17.488574], [6.089206, 6.490812, 19.680605], [4.96901, 6.645528, 17.165835], [2.886567, 10.861162, 19.703842], [0.214396, 2.829589, 17.392784], [6.392325, 9.372633, 19.560553], [4.454621, 9.538873, 17.479141], [1.551106, 6.055374, 15.123559], [7.122131, 8.360749, 12.815047], [4.224357, 4.907182, 15.096011], [2.483703, 4.705438, 12.778219], [8.391579, 11.464424, 15.099061], [6.674445, 11.22022, 12.81771], [3.75086, 7.920271, 15.129681], [2.085017, 7.610571, 12.804504], [6.611397, 6.765988, 15.032259], [4.795907, 6.512413, 12.805445], [1.935365, 3.141758, 15.091343], [0.195662, 2.858951, 12.79876], [6.112456, 9.602588, 15.180766], [4.404883, 9.416903, 12.824338], [1.381973, 6.044512, 10.466075], [7.016202, 8.363867, 8.229488], [4.168823, 4.939526, 10.455067], [2.423131, 4.689829, 8.284354], [8.293381, 11.462709, 10.475667], [5.141064, 3.488015, 8.172193], [3.701795, 7.820154, 10.493674], [1.987528, 7.627268, 8.199423], [6.425577, 6.778421, 10.51164], [4.732528, 6.507868, 8.170427], [1.793152, 3.085132, 10.459916], [7.340075, 5.458699, 8.265902], [5.970602, 9.664475, 10.482861], [4.196804, 9.35922, 8.219146], [3.582288, 6.319826, 19.180205]]}, "relaxed_by_dft_angstrom": {"symbols": ["Ti", "Ti", "Ti", "Ti", "Ti", "Ti", "Ti", "Ti", "Ti", "Ti", "Ti", "Ti", "Ti", "Ti", "Ti", "Ti", "Ti", "Ti", "Ti", "Ti", "Ti", "Ti", "Ti", "Ti", "Ti", "Ti", "Ti", "Ti", "Ti", "Ti", "Ti", "Ti", "Ti", "Ti", "Ti", "Ti", "Ti", "Ti", "Ti", "Ti", "Ti", "Ti", "Ti", "Ti", "Ti", "Ti", "Ti", "Ti", "Ti", "Ti", "Ti", "Ti", "Ti", "Ti", "Ti", "Ti", "Ti", "Ti", "Ti", "Ti", "Ti", "Ti", "Ti", "Ti", "Ti", "Ti", "Ti", "Ti", "Ti", "Ti", "Ti", "Ti", "Ti", "Ti", "Ti", "Ti", "Ti", "Ti", "Ti", "Ti", "Ti", "Ti", "Ti", "Ti", "Se"], "cell": [[7.33775, 2.541871, 0.0], [1.46755, 7.625613, 0.0], [-0.807153, 4.109358, 27.962689]], "positions": [[-0.441883, 4.632361, 22.220501], [5.504688, 6.215394, 24.520449], [1.146919, 7.095385, 22.333767], [-0.347403, 6.193723, 24.534847], [2.384999, 9.657969, 22.283134], [1.068236, 8.734727, 24.610842], [2.440219, 4.441616, 22.340827], [2.508677, 11.286749, 24.562557], [3.962903, 6.779851, 22.169849], [2.579104, 6.21377, 24.55923], [5.596724, 9.705965, 22.200462], [4.03616, 8.719305, 24.353928], [6.986063, 12.175454, 22.250561], [5.504602, 11.290202, 24.549398], [-0.353224, 4.489084, 26.864328], [7.8005, 9.714034, 1.192982], [1.105946, 7.039538, 26.893274], [0.470457, 2.084172, 1.178836], [2.618355, 9.570001, 26.828581], [1.943804, 4.647728, 1.188715], [4.054439, 12.142907, 26.87386], [3.415551, 7.176539, 1.175546], [4.060206, 7.077323, 26.822722], [3.426109, 2.104684, 1.182113], [5.507509, 9.581108, 26.805634], [4.89151, 4.638381, 1.161292], [6.979874, 12.146465, 26.854134], [6.357354, 7.162731, 1.178033], [1.956222, 8.011286, 3.493195], [7.834191, 9.73823, 5.835329], [1.956567, 2.924119, 3.538773], [0.499861, 2.045239, 5.749848], [3.433646, 5.484149, 3.493763], [1.950869, 4.65602, 5.715019], [4.920437, 8.015102, 3.505196], [3.468019, 7.185665, 5.741893], [4.91059, 2.964002, 3.50704], [4.968388, 9.714874, 5.717581], [6.370438, 5.488562, 3.503448], [4.885719, 4.715095, 5.758942], [7.814236, 8.037685, 3.523524], [6.369262, 7.130203, 5.805824], [1.292292, 5.63901, 20.019737], [7.277347, 8.157295, 17.413079], [4.032473, 4.175013, 20.000172], [2.574691, 4.707583, 17.363951], [1.010195, 8.819446, 19.936628], [6.768061, 11.261135, 17.432525], [3.981653, 8.565823, 20.286166], [1.996376, 7.622549, 17.394381], [6.077095, 6.469861, 19.781351], [4.953314, 6.570543, 17.177773], [3.017563, 10.813215, 19.73241], [0.189027, 2.845783, 17.412727], [6.440023, 9.421274, 19.573625], [4.407103, 9.483941, 17.510735], [1.520948, 6.039024, 15.107068], [7.142614, 8.345891, 12.801943], [4.211756, 4.874039, 15.085387], [2.506376, 4.673189, 12.788129], [8.373204, 11.47253, 15.094025], [6.703015, 11.20191, 12.81315], [3.739854, 7.884687, 15.157723], [2.116184, 7.594509, 12.789554], [6.60709, 6.744862, 15.037881], [4.809122, 6.497451, 12.799719], [1.919574, 3.104455, 15.113257], [0.223968, 2.851983, 12.788778], [6.098533, 9.589942, 15.183577], [4.423521, 9.394332, 12.828601], [1.464934, 6.029239, 10.475411], [7.133213, 8.336444, 8.247442], [4.209994, 4.927918, 10.468752], [2.529204, 4.704782, 8.271704], [8.362956, 11.442397, 10.473536], [5.241157, 3.509868, 8.205165], [3.765947, 7.810785, 10.478776], [2.05658, 7.611394, 8.189849], [6.47472, 6.751896, 10.501049], [4.809657, 6.479032, 8.149572], [1.866969, 3.099232, 10.450133], [7.474593, 5.432613, 8.254394], [6.057842, 9.652058, 10.485669], [4.364071, 9.36198, 8.255475], [3.451282, 6.445977, 19.12709]]}}], "run_times": ["r²SCAN lattice constants in the DFT code (2 atoms): 86 s on 16 vCPUs (Intel Xeon).", "r²SCAN equation of state in the DFT code (2 atoms): 23 s on 16 vCPUs (Intel Xeon).", "vibrations with the learned potential PET-MAD (96 atoms): 45 s on 16 vCPUs (AMD EPYC).", "search for sites, and vibrations, with the learned potential PET-MAD, 4 runs (84 to 112 atoms): 79 to 577 s each on 16 vCPUs (AMD EPYC, Intel Xeon).", "r²SCAN relaxation, 16 runs (84 to 113 atoms): 31 to 1,387 s each on 16 vCPUs (AMD EPYC, Intel Xeon).", "search for the boundary's structure with the learned potential PET-MAD, 3 runs (84 to 112 atoms): 113 to 236 s each on 16 vCPUs (AMD EPYC, Intel Xeon)."]}